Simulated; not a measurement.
{"material": "ScNiSi on β-Ga₂O₃(001)", "family": "contacts to zinc oxide and gallium oxide", "design": {"semiconductor": "beta-Ga2O3", "face": "(001)", "contact": "ScNiSi"}, "name": "ScNiSi on β-Ga₂O₃(001)", "semiconductor": "beta-Ga2O3", "semiconductor_face": "(001)", "contact": "ScNiSi", "contact_structure": "relaxed from COD 1523283", "contact_space_group": "Pnma", "spin": "none, so any magnetic order is left out", "terminating_element": null, "segregated_element": null, "method": "Periodic cells of alternating semiconductor and contact, each with two interfaces and its own orientation of the contact, which takes the strain. The learned potential PET-MAD chose each cell's endings and arrangement. The DFT code then relaxed all but the semiconductor's middle in r²SCAN (PAW, 480 eV). A barrier joins r²SCAN's Fermi level to the bulk's HSE06 band edges through the electrostatic potential in that middle. It and the interface energy are means of the cell's two interfaces. The interface energy is against the bulk semiconductor and the strained contact, whose strain energy is the learned potential's, at the chemical potentials given, which are in the middle of any range that is left free, and against the pure element for any added atoms. That with no reservoir has each cell at the potentials that favour it least, of those that the two crystals allow. A relaxation has settled once its forces are under 0.12 eV/Å and the next step promises under 0.03 eV, or once they are under 0.35 eV/Å and two steps have gained under 0.03 eV.", "check_against_measurements": {"summary": "This method failed its comparison with measurements on such contacts. Against published electron barriers of 28 contacts on ZnO and β-Ga₂O₃, it was 0.57 eV off (root mean square), and 0.28 eV too low on average. The difference between two contacts was 0.75 eV off, which is worse than the 0.25 eV of predicting none, as it makes barriers vary with the metal far more than measured ones do. Compounds and interface energies are unchecked. That comparison came before the search was made to favour stoichiometric faces, and a rerun of most of its cases was still worse than predicting none. The calculated gaps of ZnO and β-Ga₂O₃ are only 2.50 and 4.19 eV, against a measured 3.35 (as quoted in Allen's thesis, University of Canterbury, 2008) and 4.88 (as quoted by Mock et al., Physical Review B 96, 245205, 2017), so hole barriers are probably too low. So these values are this method's, and aren't known to be a real contact's.", "properties": {}}, "notes": ["every interface is clean and at 0 K; the search lets the outer 3 to 4 Å of each crystal mix, which for a reactive metal can take up most or all of the contact, as that may be only 11 Å thick", "the search is short and can miss the lowest arrangement, and the barriers have no image lowering or band bending", "the k-mesh is shifted to leave out the zone's centre, so states at a band's very edge aren't sampled; a negative barrier means that the Fermi level lies in the band, and its size is rough", "in choosing the cells, any more or less O than a stoichiometric face has was priced at whichever end of the semiconductor's range of chemical potentials favours it least"], "caution": "Some of these results are doubtful; see the notes after them.", "electron_barrier_eV": -0.16, "hole_barrier_eV": 4.34, "hse06_band_gap_eV": 4.19, "interface_energy_J_per_m2": -1.54, "interface_energy_with_no_reservoir_J_per_m2": 1.09, "values_are": "means over the cells", "cells_without_a_result": 0, "barrier_standard_error_eV": 0.14, "barrier_standard_error_is": "from the 0.27 eV by which such a contact's cells usually scatter", "chemical_potentials_against_the_elements_eV": {"Ga": -2.61, "O": -1.74, "Sc": -0.92, "Ni": -0.92, "Si": -0.92}, "cells": [{"contact_face": "(001)", "contact_strains_percent": [3.6, -6.3], "area_angstrom2": 74.5, "formula": "Ga64Ni24O104Sc32Si24", "electron_barrier_eV": -0.26, "hole_barrier_eV": 4.44, "interface_energy_J_per_m2": -2.06, "rough_electron_barriers_at_the_semiconductors_upper_and_lower_faces_from_the_field_in_its_middle_eV": [-0.44, -0.07], "k_mesh": [4, 4, 1], "largest_force_eV_per_angstrom": 0.067, "relaxation_settled": true, "thickest_mixed_layer_angstrom": 0.5, "contact_atoms": 80, "contact_atoms_over_3.6_angstrom_from_the_semiconductors": 49, "structure_from_the_learned_potential": {"lattice_angstrom": [[4.557, 6.128, 0.0], [-7.596, 6.128, 0.0], [-2.04, 2.979, 39.478]], "species": ["Si", "Ni", "Ni", "Ni", "Si", "Si", "Si", "Si", "Ni", "Ni", "Ni", "Si", "Sc", "Sc", "Sc", "Sc", "Sc", "Sc", "Sc", "O", "O", "O", "O", "O", "O", "O", "Ga", "O", "O", "O", "O", "Ga", "Ga", "Ga", "Ga", "Ga", "Ga", "Ga", "O", "O", "O", "O", "O", "O", "O", "O", "Ga", "Ga", "Ga", "Ga", "O", "O", "O", "O", "Ga", "Ga", "Ga", "Ga", "O", "O", "O", "O", "O", "O", "O", "O", "Ga", "Ga", "Ga", "Ga", "O", "O", "O", "O", "Ga", "Ga", "Ga", "Ga", "O", "O", "O", "O", "O", "O", "O", "O", "Ga", "Ga", "Ga", "Ga", "O", "O", "O", "O", "Ga", "Ga", "Ga", "Ga", "O", "O", "O", "O", "O", "O", "O", "O", "Ga", "Ga", "Ga", "Ga", "O", "O", "O", "O", "Ga", "Ga", "Ga", "Ga", "O", "O", "O", "O", "O", "O", "O", "O", "Ga", "Ga", "Ga", "Ga", "O", "O", "O", "O", "Ga", "Ga", "Ga", "Ga", "O", "O", "O", "O", "O", "O", "O", "O", "Ga", "Ga", "Ga", "Ga", "O", "O", "O", "O", "Ga", "Ga", "Ga", "Ga", "O", "O", "O", "O", "O", "O", "O", "O", "Ga", "Ga", "Ga", "Ga", "Ga", "Ga", "Ga", "O", "O", "O", "O", "Ga", "O", "O", "O", "O", "O", "O", "O", "O", "Sc", "Sc", "Sc", "Sc", "Sc", "Sc", "Sc", "O", "Ni", "Si", "Si", "Si", "Ni", "Ni", "Ni", "Si", "Si", "Si", "Ni", "Ni", "Sc", "Sc", "Sc", "Sc", "Sc", "Sc", "Si", "Si", "Si", "Ni", "Ni", "Ni", "Ni", "Ni", "Ni", "Si", "Si", "Si", "Sc", "Sc", "Sc", "Sc", "Sc", "Sc", "Si", "Si", "Si", "Ni", "Ni", "Ni", "Ni", "Ni", "Ni", "Si", "Si", "Si", "Sc", "Sc", "Sc", "Sc", "Sc", "Sc"], "cartesian_positions_angstrom": [[2.762, 6.553, -15.123], [-1.42, 2.842, -15.143], [-0.961, 8.851, -14.99], [-4.908, 8.866, -14.996], [-5.395, 6.5, -15.02], [-1.33, 6.334, -14.78], [0.582, 2.652, -14.148], [1.136, 8.76, -14.127], [0.148, 0.471, -14.014], [0.788, 6.56, -13.997], [-3.477, 6.715, -13.95], [-2.946, 8.888, -13.799], [3.042, 4.896, -12.794], [-1.557, 11.054, -12.661], [-1.521, 1.748, -12.435], [0.098, 4.783, -12.367], [-3.065, 4.851, -12.336], [-0.754, 7.855, -12.266], [-5.306, 7.866, -12.275], [-0.128, 9.887, -11.684], [-1.488, 3.733, -11.639], [1.712, 3.812, -11.621], [3.001, 6.34, -10.943], [-5.957, 6.293, -10.934], [-0.089, 6.247, -10.842], [-3.007, 6.014, -10.683], [-3.029, 9.609, -10.59], [-4.467, 8.346, -10.15], [-1.57, 8.35, -10.132], [0.046, 2.238, -9.972], [1.49, 8.407, -9.953], [-0.07, 9.397, -9.882], [1.612, 3.221, -9.845], [-1.499, 3.234, -9.818], [0.026, 0.313, -9.688], [1.505, 6.509, -9.622], [-4.503, 6.489, -9.548], [-1.557, 6.496, -9.5], [-3.04, 10.786, -8.938], [1.501, 4.708, -8.829], [-4.571, 4.672, -8.765], [-1.489, 4.666, -8.73], [-6.056, 6.742, -8.221], [3.036, 6.74, -8.221], [-0.007, 6.749, -8.181], [-3.038, 6.723, -8.129], [3.06, 4.875, -7.452], [-1.542, 10.987, -7.438], [0.008, 4.871, -7.352], [-3.043, 4.869, -7.323], [-4.588, 9.056, -7.289], [-1.507, 9.051, -7.257], [0.0, 2.916, -7.215], [-3.028, 2.925, -7.196], [-3.048, 8.111, -6.846], [-1.516, 1.901, -6.826], [-6.078, 8.038, -6.827], [0.001, 8.065, -6.812], [-3.04, 11.32, -6.298], [-4.584, 5.217, -6.265], [1.541, 5.216, -6.28], [-1.51, 5.245, -6.246], [0.0, 7.615, -5.061], [-1.517, 1.478, -5.064], [-3.044, 7.652, -5.085], [-6.078, 7.613, -5.069], [-3.038, 10.878, -4.484], [-4.557, 4.751, -4.484], [1.519, 4.751, -4.484], [-1.519, 4.751, -4.484], [0.0, 3.757, -4.196], [-4.557, 9.885, -4.196], [-3.038, 3.757, -4.196], [-1.519, 9.885, -4.196], [0.0, 1.848, -3.866], [-4.557, 7.976, -3.866], [1.519, 7.976, -3.866], [-1.519, 7.976, -3.866], [-3.038, 12.213, -3.178], [-4.557, 6.085, -3.178], [1.519, 6.085, -3.178], [-1.519, 6.085, -3.178], [0.0, 8.141, -2.462], [-1.519, 2.013, -2.462], [-3.038, 8.141, -2.462], [-6.076, 8.141, -2.462], [0.0, 6.251, -1.775], [3.038, 6.251, -1.775], [-3.038, 6.251, -1.775], [-6.076, 6.251, -1.775], [0.0, 4.341, -1.445], [3.038, 4.341, -1.445], [-3.038, 4.341, -1.445], [-1.519, 10.469, -1.445], [0.0, 9.476, -1.156], [-1.519, 3.348, -1.156], [-3.038, 9.476, -1.156], [1.519, 3.348, -1.156], [0.0, 0.476, -0.616], [-4.557, 6.604, -0.616], [1.519, 6.604, -0.616], [-1.519, 6.604, -0.616], [0.0, 9.008, 0.616], [-1.519, 2.88, 0.616], [-3.038, 9.008, 0.616], [1.519, 2.88, 0.616], [0.0, 0.008, 1.156], [-4.557, 6.136, 1.156], [1.519, 6.136, 1.156], [-1.519, 6.136, 1.156], [0.0, 5.143, 1.445], [3.038, 5.143, 1.445], [-3.038, 5.143, 1.445], [-6.076, 5.143, 1.445], [0.0, 3.233, 1.775], [-4.557, 9.361, 1.775], [-3.038, 3.233, 1.775], [-1.519, 9.361, 1.775], [0.0, 1.343, 2.462], [-4.557, 7.471, 2.462], [1.519, 7.471, 2.462], [-1.519, 7.471, 2.462], [0.0, 9.527, 3.178], [-1.519, 3.399, 3.178], [-3.038, 9.527, 3.178], [1.519, 3.399, 3.178], [0.0, 7.636, 3.866], [-1.519, 1.509, 3.866], [-3.038, 7.636, 3.866], [-6.076, 7.636, 3.866], [0.0, 5.727, 4.196], [3.038, 5.727, 4.196], [-3.038, 5.727, 4.196], [-6.076, 5.727, 4.196], [-4.557, 4.734, 4.484], [-1.519, 4.734, 4.484], [-3.038, 10.861, 4.484], [1.519, 4.734, 4.484], [-0.004, 1.882, 5.071], [-4.555, 7.987, 5.073], [1.516, 7.994, 5.079], [-1.512, 7.96, 5.085], [-4.548, 4.267, 6.264], [-1.516, 4.306, 6.305], [-3.042, 10.351, 6.244], [1.505, 4.254, 6.278], [-4.551, 7.547, 6.828], [-1.501, 7.519, 6.843], [-0.007, 1.453, 6.832], [1.52, 7.57, 6.841], [-6.086, 6.556, 7.197], [3.036, 6.552, 7.204], [-3.035, 6.558, 7.275], [0.026, 6.549, 7.314], [-1.522, 10.738, 7.336], [3.036, 4.598, 7.348], [-3.041, 4.616, 7.406], [-0.001, 4.594, 7.431], [-1.506, 8.882, 8.154], [-3.051, 2.772, 8.2], [-4.54, 8.865, 8.196], [-0.021, 2.754, 8.225], [-3.073, 10.953, 8.714], [-4.53, 4.834, 8.777], [1.525, 4.752, 8.842], [-1.492, 4.827, 8.968], [-3.021, 9.16, 9.531], [-0.024, 9.164, 9.592], [-1.534, 3.006, 9.701], [1.543, 2.989, 9.693], [-0.029, 0.125, 9.802], [-4.541, 6.226, 9.916], [1.468, 6.198, 9.906], [2.981, 7.219, 9.922], [-6.074, 7.219, 9.922], [-3.009, 7.269, 10.142], [-0.029, 7.271, 10.176], [-1.519, 6.178, 10.202], [-1.566, 9.637, 10.666], [-3.083, 3.191, 10.888], [-4.462, 9.363, 10.886], [0.029, 3.103, 10.986], [-3.08, 11.875, 11.603], [-4.481, 5.784, 11.716], [1.365, 5.629, 11.68], [-1.536, 5.49, 11.915], [-1.541, 10.778, 12.399], [-3.721, 7.726, 12.379], [0.888, 7.632, 12.39], [0.102, 1.492, 12.519], [3.004, 4.724, 12.53], [-3.142, 4.497, 12.688], [0.013, 4.464, 12.816], [-0.202, 9.337, 12.966], [-1.585, 6.408, 13.772], [-5.48, 8.84, 13.981], [-1.726, 2.687, 14.041], [-1.292, 8.533, 14.07], [2.458, 6.647, 14.263], [-5.673, 6.625, 14.262], [-3.26, 9.396, 14.725], [-3.539, 6.294, 15.006], [4.471, 5.859, 14.948], [0.372, 6.32, 15.027], [0.231, 2.612, 15.168], [0.858, 8.585, 15.265], [2.242, 4.55, 15.956], [-1.02, 10.643, 15.949], [-1.649, 4.544, 15.95], [-5.381, 7.62, 16.62], [-1.459, 7.598, 16.616], [2.798, 7.571, 16.666], [-3.318, 9.462, 17.305], [-3.768, 3.293, 17.437], [0.242, 3.292, 17.429], [-3.514, 5.735, 17.409], [0.462, 5.734, 17.428], [-3.026, 11.798, 17.43], [2.274, 3.363, 18.57], [-1.324, 9.508, 18.521], [-1.786, 3.364, 18.595], [-5.585, 5.754, 18.619], [-1.541, 5.753, 18.657], [2.498, 5.734, 18.641], [-3.451, 7.591, 19.409], [0.598, 7.557, 19.452], [0.116, 1.43, 19.454], [-3.71, 4.508, 20.065], [0.37, 4.503, 20.079], [-3.195, 10.642, 20.077], [-5.323, 8.816, 20.905], [-1.312, 8.809, 20.856], [-1.795, 2.659, 20.869], [-5.606, 6.445, 20.944], [-1.533, 6.45, 20.948], [2.506, 6.421, 20.951], [-3.292, 8.784, 22.138], [0.756, 8.764, 22.048], [0.249, 2.649, 22.092], [-3.562, 6.422, 22.092], [0.534, 6.355, 22.166], [-0.021, 0.259, 22.15], [2.491, 4.537, 22.937], [-1.175, 10.679, 22.814], [-1.638, 4.56, 22.788], [-5.497, 7.646, 23.612], [-1.343, 7.662, 23.596], [2.648, 7.623, 23.622]]}, "structure_relaxed_in_r2scan": {"lattice_angstrom": [[4.557, 6.128, 0.0], [-7.596, 6.128, 0.0], [-2.083, 2.952, 39.488]], "species": ["Si", "Ni", "Ni", "Ni", "Si", "Si", "Si", "Si", "Ni", "Ni", "Ni", "Si", "Sc", "Sc", "Sc", "Sc", "Sc", "Sc", "Sc", "O", "O", "O", "O", "O", "O", "O", "Ga", "O", "O", "O", "O", "Ga", "Ga", "Ga", "Ga", "Ga", "Ga", "Ga", "O", "O", "O", "O", "O", "O", "O", "O", "Ga", "Ga", "Ga", "Ga", "O", "O", "O", "O", "Ga", "Ga", "Ga", "Ga", "O", "O", "O", "O", "O", "O", "O", "O", "Ga", "Ga", "Ga", "Ga", "O", "O", "O", "O", "Ga", "Ga", "Ga", "Ga", "O", "O", "O", "O", "O", "O", "O", "O", "Ga", "Ga", "Ga", "Ga", "O", "O", "O", "O", "Ga", "Ga", "Ga", "Ga", "O", "O", "O", "O", "O", "O", "O", "O", "Ga", "Ga", "Ga", "Ga", "O", "O", "O", "O", "Ga", "Ga", "Ga", "Ga", "O", "O", "O", "O", "O", "O", "O", "O", "Ga", "Ga", "Ga", "Ga", "O", "O", "O", "O", "Ga", "Ga", "Ga", "Ga", "O", "O", "O", "O", "O", "O", "O", "O", "Ga", "Ga", "Ga", "Ga", "O", "O", "O", "O", "Ga", "Ga", "Ga", "Ga", "O", "O", "O", "O", "O", "O", "O", "O", "Ga", "Ga", "Ga", "Ga", "Ga", "Ga", "Ga", "O", "O", "O", "O", "Ga", "O", "O", "O", "O", "O", "O", "O", "O", "Sc", "Sc", "Sc", "Sc", "Sc", "Sc", "Sc", "O", "Ni", "Si", "Si", "Si", "Ni", "Ni", "Ni", "Si", "Si", "Si", "Ni", "Ni", "Sc", "Sc", "Sc", "Sc", "Sc", "Sc", "Si", "Si", "Si", "Ni", "Ni", "Ni", "Ni", "Ni", "Ni", "Si", "Si", "Si", "Sc", "Sc", "Sc", "Sc", "Sc", "Sc", "Si", "Si", "Si", "Ni", "Ni", "Ni", "Ni", "Ni", "Ni", "Si", "Si", "Si", "Sc", "Sc", "Sc", "Sc", "Sc", "Sc"], "cartesian_positions_angstrom": [[2.815, 6.544, -15.192], [-1.422, 2.776, -15.189], [-0.956, 8.828, -15.024], [-4.924, 8.852, -15.042], [-5.322, 6.497, -15.025], [-1.248, 6.378, -14.861], [0.575, 2.66, -14.182], [1.12, 8.813, -14.155], [0.183, 0.445, -14.038], [0.855, 6.574, -14.016], [-3.377, 6.711, -13.964], [-2.965, 8.927, -13.824], [3.047, 4.909, -12.804], [-1.577, 11.062, -12.656], [-1.53, 1.752, -12.522], [0.089, 4.771, -12.47], [-3.086, 4.837, -12.363], [-0.779, 7.864, -12.346], [-5.297, 7.873, -12.338], [-0.165, 9.906, -11.67], [-1.486, 3.738, -11.642], [1.715, 3.839, -11.636], [3.012, 6.381, -10.91], [-5.969, 6.312, -10.89], [-0.092, 6.218, -10.826], [-3.027, 5.934, -10.625], [-3.034, 9.625, -10.573], [-4.472, 8.359, -10.13], [-1.582, 8.334, -10.13], [0.045, 2.266, -9.877], [1.472, 8.422, -9.887], [-0.092, 9.399, -9.897], [1.605, 3.246, -9.888], [-1.513, 3.247, -9.857], [0.029, 0.33, -9.715], [1.495, 6.51, -9.66], [-4.512, 6.491, -9.556], [-1.558, 6.477, -9.53], [-3.038, 10.823, -8.874], [1.51, 4.707, -8.817], [-4.588, 4.655, -8.738], [-1.49, 4.644, -8.707], [-6.036, 6.748, -8.177], [3.015, 6.749, -8.181], [-0.022, 6.739, -8.156], [-3.041, 6.718, -8.11], [3.065, 4.896, -7.458], [-1.55, 11.0, -7.438], [0.008, 4.878, -7.365], [-3.049, 4.871, -7.339], [-4.579, 9.073, -7.218], [-1.514, 9.056, -7.192], [0.002, 2.932, -7.122], [-3.036, 2.935, -7.113], [-3.05, 8.099, -6.847], [-1.518, 1.909, -6.823], [-6.075, 8.049, -6.824], [-0.003, 8.058, -6.816], [-3.041, 11.342, -6.266], [-4.583, 5.223, -6.245], [1.537, 5.219, -6.262], [-1.516, 5.248, -6.232], [-0.001, 7.627, -5.036], [-1.518, 1.493, -5.036], [-3.043, 7.659, -5.056], [-6.074, 7.63, -5.04], [-3.038, 10.878, -4.484], [-4.557, 4.751, -4.484], [1.519, 4.751, -4.484], [-1.519, 4.751, -4.484], [0.0, 3.757, -4.196], [-4.557, 9.885, -4.196], [-3.038, 3.757, -4.196], [-1.519, 9.885, -4.196], [0.0, 1.848, -3.866], [-4.557, 7.976, -3.866], [1.519, 7.976, -3.866], [-1.519, 7.976, -3.866], [-3.038, 12.213, -3.178], [-4.557, 6.085, -3.178], [1.519, 6.085, -3.178], [-1.519, 6.085, -3.178], [0.0, 8.141, -2.462], [-1.519, 2.013, -2.462], [-3.038, 8.141, -2.462], [-6.076, 8.141, -2.462], [0.0, 6.251, -1.775], [3.038, 6.251, -1.775], [-3.038, 6.251, -1.775], [-6.076, 6.251, -1.775], [0.0, 4.341, -1.445], [3.038, 4.341, -1.445], [-3.038, 4.341, -1.445], [-1.519, 10.469, -1.445], [0.0, 9.476, -1.156], [-1.519, 3.348, -1.156], [-3.038, 9.476, -1.156], [1.519, 3.348, -1.156], [0.0, 0.476, -0.616], [-4.557, 6.604, -0.616], [1.519, 6.604, -0.616], [-1.519, 6.604, -0.616], [0.0, 9.008, 0.616], [-1.519, 2.88, 0.616], [-3.038, 9.008, 0.616], [1.519, 2.88, 0.616], [0.0, 0.008, 1.156], [-4.557, 6.136, 1.156], [1.519, 6.136, 1.156], [-1.519, 6.136, 1.156], [0.0, 5.143, 1.445], [3.038, 5.143, 1.445], [-3.038, 5.143, 1.445], [-6.076, 5.143, 1.445], [0.0, 3.233, 1.775], [-4.557, 9.361, 1.775], [-3.038, 3.233, 1.775], [-1.519, 9.361, 1.775], [0.0, 1.343, 2.462], [-4.557, 7.471, 2.462], [1.519, 7.471, 2.462], [-1.519, 7.471, 2.462], [0.0, 9.527, 3.178], [-1.519, 3.399, 3.178], [-3.038, 9.527, 3.178], [1.519, 3.399, 3.178], [0.0, 7.636, 3.866], [-1.519, 1.509, 3.866], [-3.038, 7.636, 3.866], [-6.076, 7.636, 3.866], [0.0, 5.727, 4.196], [3.038, 5.727, 4.196], [-3.038, 5.727, 4.196], [-6.076, 5.727, 4.196], [-4.557, 4.734, 4.484], [-1.519, 4.734, 4.484], [-3.038, 10.861, 4.484], [1.519, 4.734, 4.484], [-0.004, 1.868, 5.041], [-4.554, 7.976, 5.044], [1.515, 7.984, 5.049], [-1.513, 7.953, 5.057], [-4.546, 4.266, 6.25], [-1.518, 4.304, 6.288], [-3.04, 10.353, 6.229], [1.504, 4.252, 6.259], [-4.554, 7.552, 6.828], [-1.505, 7.528, 6.845], [-0.009, 1.454, 6.829], [1.52, 7.574, 6.839], [-6.086, 6.552, 7.135], [3.033, 6.545, 7.134], [-3.035, 6.555, 7.22], [0.021, 6.544, 7.25], [-1.52, 10.735, 7.347], [3.035, 4.592, 7.356], [-3.038, 4.611, 7.419], [-0.003, 4.586, 7.438], [-1.51, 8.89, 8.137], [-3.059, 2.773, 8.177], [-4.532, 8.874, 8.168], [-0.025, 2.756, 8.194], [-3.07, 10.968, 8.699], [-4.53, 4.844, 8.767], [1.519, 4.76, 8.82], [-1.504, 4.824, 8.952], [-3.021, 9.169, 9.552], [-0.03, 9.166, 9.62], [-1.535, 3.003, 9.723], [1.549, 2.999, 9.72], [-0.02, 0.123, 9.82], [-4.53, 6.22, 9.939], [1.459, 6.201, 9.91], [2.982, 7.208, 9.879], [-6.061, 7.217, 9.89], [-3.006, 7.274, 10.136], [-0.043, 7.266, 10.138], [-1.524, 6.167, 10.228], [-1.562, 9.669, 10.654], [-3.086, 3.181, 10.873], [-4.468, 9.382, 10.853], [0.02, 3.089, 10.953], [-3.065, 11.881, 11.598], [-4.451, 5.772, 11.722], [1.336, 5.617, 11.656], [-1.541, 5.465, 11.918], [-1.533, 10.808, 12.437], [-3.722, 7.708, 12.433], [0.883, 7.608, 12.428], [0.122, 1.509, 12.527], [2.997, 4.779, 12.553], [-3.133, 4.471, 12.735], [0.017, 4.471, 12.872], [-0.234, 9.319, 12.944], [-1.581, 6.384, 13.813], [-5.48, 8.88, 14.002], [-1.716, 2.66, 14.071], [-1.341, 8.528, 14.061], [2.441, 6.618, 14.238], [-5.628, 6.651, 14.239], [-3.246, 9.555, 14.675], [-3.559, 6.165, 15.008], [4.499, 5.947, 14.976], [0.384, 6.341, 15.054], [0.24, 2.555, 15.199], [0.84, 8.629, 15.26], [2.276, 4.576, 15.99], [-1.048, 10.626, 15.972], [-1.638, 4.538, 15.981], [-5.343, 7.621, 16.601], [-1.466, 7.596, 16.621], [2.773, 7.586, 16.667], [-3.3, 9.467, 17.344], [-3.754, 3.316, 17.46], [0.266, 3.293, 17.436], [-3.54, 5.738, 17.402], [0.447, 5.724, 17.418], [-3.046, 11.808, 17.438], [2.287, 3.367, 18.591], [-1.3, 9.502, 18.557], [-1.76, 3.332, 18.617], [-5.593, 5.738, 18.604], [-1.556, 5.722, 18.642], [2.486, 5.724, 18.638], [-3.451, 7.581, 19.403], [0.582, 7.548, 19.441], [0.122, 1.419, 19.45], [-3.712, 4.501, 20.065], [0.362, 4.485, 20.066], [-3.203, 10.634, 20.079], [-5.338, 8.791, 20.905], [-1.317, 8.784, 20.856], [-1.8, 2.634, 20.871], [-5.588, 6.432, 20.914], [-1.518, 6.426, 20.921], [2.512, 6.424, 20.937], [-3.305, 8.771, 22.113], [0.754, 8.727, 22.034], [0.24, 2.624, 22.098], [-3.543, 6.41, 22.076], [0.535, 6.347, 22.141], [-0.012, 0.256, 22.136], [2.481, 4.535, 22.944], [-1.173, 10.675, 22.812], [-1.609, 4.54, 22.792], [-5.455, 7.641, 23.586], [-1.361, 7.641, 23.562], [2.656, 7.603, 23.612]]}}, {"contact_face": "(001)", "contact_strains_percent": [2.5, -5.2], "area_angstrom2": 74.5, "formula": "Ga65Ni24O100Sc32Si24", "electron_barrier_eV": -0.16, "hole_barrier_eV": 4.35, "interface_energy_J_per_m2": -0.76, "rough_electron_barriers_at_the_semiconductors_upper_and_lower_faces_from_the_field_in_its_middle_eV": [0.05, -0.38], "k_mesh": [4, 2, 1], "largest_force_eV_per_angstrom": 0.105, "relaxation_settled": true, "thickest_mixed_layer_angstrom": 3.6, "contact_atoms": 80, "contact_atoms_over_3.6_angstrom_from_the_semiconductors": 48, "structure_from_the_learned_potential": {"lattice_angstrom": [[-6.077, 0.0, 0.0], [0.0, -12.256, 0.0], [2.312, 1.942, 39.876]], "species": ["Ni", "Si", "Si", "Si", "Ni", "Ni", "Si", "Ni", "Ni", "Ni", "Si", "Si", "Ga", "Sc", "Sc", "Sc", "Sc", "Sc", "Sc", "Ga", "Ga", "Ga", "O", "O", "O", "O", "O", "O", "O", "O", "Sc", "Sc", "Ga", "Ga", "Ga", "Ga", "O", "O", "O", "O", "O", "O", "O", "O", "Ga", "Ga", "Ga", "O", "Ga", "O", "O", "O", "Ga", "Ga", "Ga", "Ga", "O", "O", "O", "O", "O", "O", "O", "O", "Ga", "Ga", "Ga", "Ga", "O", "O", "O", "O", "Ga", "Ga", "Ga", "Ga", "O", "O", "O", "O", "O", "O", "O", "O", "Ga", "Ga", "Ga", "Ga", "O", "O", "O", "O", "Ga", "Ga", "Ga", "Ga", "O", "O", "O", "O", "O", "O", "O", "O", "Ga", "Ga", "Ga", "Ga", "O", "O", "O", "O", "Ga", "Ga", "Ga", "Ga", "O", "O", "O", "O", "O", "O", "O", "O", "Ga", "Ga", "Ga", "Ga", "O", "O", "O", "O", "Ga", "Ga", "Ga", "Ga", "O", "O", "O", "O", "O", "O", "O", "O", "Ga", "Ga", "Ga", "Ga", "O", "O", "O", "O", "Ga", "Ga", "Ga", "Ga", "O", "O", "O", "O", "O", "O", "O", "O", "Ga", "Ga", "Ga", "Ga", "O", "O", "Ga", "O", "Ga", "Ga", "Ga", "O", "O", "O", "O", "O", "O", "O", "O", "O", "Sc", "Sc", "Sc", "Sc", "Sc", "Sc", "Ga", "Si", "Ni", "Si", "Ni", "Si", "Ni", "Ni", "Ni", "Si", "Ni", "Si", "Si", "Sc", "Sc", "Sc", "Sc", "Sc", "Sc", "Si", "Si", "Si", "Ni", "Ni", "Ni", "Ni", "Ni", "Ni", "Si", "Si", "Si", "Sc", "Sc", "Sc", "Sc", "Sc", "Sc", "Si", "Si", "Si", "Ni", "Ni", "Ni", "Ni", "Ni", "Ni", "Si", "Si", "Si", "Sc", "Sc", "Sc", "Sc", "Sc", "Sc"], "cartesian_positions_angstrom": [[-2.807, -5.72, -15.252], [-0.278, -1.784, -15.126], [-0.366, -5.834, -15.146], [-0.294, -9.946, -15.156], [-2.682, -1.768, -15.056], [-2.682, -9.863, -14.976], [-2.658, -7.653, -14.208], [-0.458, -7.887, -14.123], [-0.35, -11.982, -14.006], [-0.319, -3.865, -13.983], [-2.677, -3.853, -14.006], [-2.775, -11.964, -13.962], [-4.58, -8.945, -13.471], [-4.516, -1.745, -13.054], [-4.532, -6.019, -12.939], [-1.441, -5.902, -12.364], [-1.403, -1.368, -12.345], [-1.568, -10.588, -11.922], [-4.581, -11.102, -11.872], [-5.971, -3.621, -11.728], [-2.806, -8.246, -11.702], [-2.977, -3.507, -11.63], [-3.212, -6.38, -11.193], [-5.873, -6.526, -11.142], [-4.673, -0.504, -10.75], [-1.474, -0.191, -10.729], [-1.473, -4.46, -10.665], [-3.154, -10.538, -10.593], [-6.062, -10.327, -10.565], [-4.612, -4.248, -10.279], [-0.08, -8.334, -10.243], [-4.594, -2.324, -9.75], [-4.461, -5.979, -9.728], [-0.043, -11.983, -9.49], [-2.983, -11.982, -9.476], [-1.451, -5.614, -9.237], [-1.419, -7.505, -8.913], [-4.626, -7.654, -8.908], [-3.074, -1.475, -8.728], [-0.001, -1.5, -8.695], [-3.058, -5.553, -8.222], [-4.582, -11.624, -8.183], [-1.512, -11.656, -8.172], [-6.018, -5.49, -8.13], [-1.53, -1.365, -7.454], [-3.032, -7.49, -7.503], [-6.058, -7.393, -7.376], [-4.547, -3.181, -7.317], [-4.564, -1.155, -7.247], [-0.02, -9.339, -7.324], [-1.542, -3.287, -7.274], [-3.019, -9.37, -7.311], [-4.565, -10.261, -6.868], [-1.513, -10.323, -6.842], [-3.074, -4.209, -6.84], [-6.057, -4.141, -6.817], [-4.52, -7.104, -6.302], [-2.999, -0.9, -6.244], [-1.537, -7.086, -6.304], [-0.051, -0.915, -6.24], [-4.561, -10.734, -5.104], [-3.052, -4.634, -5.081], [-1.517, -10.734, -5.075], [0.009, -4.625, -5.073], [-4.557, -7.505, -4.484], [-3.038, -1.377, -4.484], [-1.519, -7.505, -4.484], [0.0, -1.377, -4.484], [-4.557, -2.371, -4.196], [-3.038, -8.498, -4.196], [-1.519, -2.371, -4.196], [0.0, -8.498, -4.196], [-4.557, -4.28, -3.866], [-3.038, -10.408, -3.866], [-1.519, -4.28, -3.866], [0.0, -10.408, -3.866], [-4.557, -6.171, -3.178], [-3.038, -0.043, -3.178], [-1.519, -6.171, -3.178], [0.0, -0.043, -3.178], [-4.557, -10.242, -2.462], [-3.038, -4.115, -2.462], [-1.519, -10.242, -2.462], [0.0, -4.115, -2.462], [-4.557, -12.133, -1.775], [-3.038, -6.005, -1.775], [-1.519, -12.133, -1.775], [0.0, -6.005, -1.775], [-4.557, -1.787, -1.445], [-3.038, -7.915, -1.445], [-1.519, -1.787, -1.445], [0.0, -7.915, -1.445], [-4.557, -8.908, -1.156], [-3.038, -2.78, -1.156], [-1.519, -8.908, -1.156], [0.0, -2.78, -1.156], [-4.557, -5.652, -0.616], [-3.038, -11.78, -0.616], [-1.519, -5.652, -0.616], [0.0, -11.78, -0.616], [-4.557, -9.376, 0.616], [-3.038, -3.248, 0.616], [-1.519, -9.376, 0.616], [0.0, -3.248, 0.616], [-4.557, -6.119, 1.156], [-3.038, -12.247, 1.156], [-1.519, -6.119, 1.156], [0.0, -12.247, 1.156], [-4.557, -0.985, 1.445], [-3.038, -7.113, 1.445], [-1.519, -0.985, 1.445], [0.0, -7.113, 1.445], [-4.557, -2.894, 1.775], [-3.038, -9.022, 1.775], [-1.519, -2.894, 1.775], [0.0, -9.022, 1.775], [-4.557, -4.785, 2.462], [-3.038, -10.913, 2.462], [-1.519, -4.785, 2.462], [0.0, -10.913, 2.462], [-4.557, -8.857, 3.178], [-3.038, -2.729, 3.178], [-1.519, -8.857, 3.178], [0.0, -2.729, 3.178], [-4.557, -10.747, 3.866], [-3.038, -4.619, 3.866], [-1.519, -10.747, 3.866], [0.0, -4.619, 3.866], [-4.557, -0.401, 4.196], [-3.038, -6.529, 4.196], [-1.519, -0.401, 4.196], [0.0, -6.529, 4.196], [-4.557, -7.522, 4.484], [-3.038, -1.394, 4.484], [-1.519, -7.522, 4.484], [0.0, -1.394, 4.484], [-4.554, -4.258, 5.059], [-3.032, -10.373, 5.044], [-1.524, -4.26, 5.063], [-0.001, -10.369, 5.046], [-4.565, -7.926, 6.288], [-3.026, -1.885, 6.284], [-1.532, -7.916, 6.287], [-0.002, -1.896, 6.282], [-4.555, -4.752, 6.797], [-1.532, -4.749, 6.803], [-3.025, -10.832, 6.797], [-6.061, -10.818, 6.803], [-4.547, -11.861, 7.071], [-1.501, -11.834, 7.173], [-0.005, -5.68, 7.221], [-3.044, -5.683, 7.279], [-4.556, -1.498, 7.379], [-1.513, -1.487, 7.396], [-0.012, -7.611, 7.419], [-3.046, -7.627, 7.427], [-3.043, -9.498, 8.111], [-0.037, -9.472, 8.111], [-4.534, -3.419, 8.165], [-1.536, -3.432, 8.198], [-4.55, -7.429, 8.866], [-0.021, -1.39, 8.855], [-3.042, -1.339, 8.859], [-1.524, -7.423, 8.886], [-6.055, -3.307, 9.436], [-3.025, -3.187, 9.504], [-1.524, -9.321, 9.548], [-4.567, -9.296, 9.55], [-4.705, -11.207, 9.617], [-1.636, -11.235, 9.895], [-0.102, -12.186, 9.99], [-6.015, -5.132, 10.025], [-3.21, -12.15, 10.005], [-4.512, -6.173, 10.218], [-1.447, -6.156, 10.218], [-2.988, -5.073, 10.313], [-3.034, -9.072, 10.711], [-6.071, -9.131, 10.752], [-4.509, -2.901, 10.806], [-1.476, -2.961, 10.896], [-3.56, -0.016, 11.794], [-0.234, -0.399, 11.8], [-4.472, -7.034, 11.839], [-1.301, -6.956, 11.885], [-5.989, -2.408, 12.156], [-2.979, -3.742, 12.367], [-2.869, -8.065, 12.435], [-5.928, -8.221, 12.53], [-1.944, -12.014, 12.844], [-5.008, -11.788, 13.214], [-5.32, -4.447, 13.791], [-3.725, -1.85, 14.171], [-1.002, -10.01, 14.285], [-3.309, -9.959, 14.336], [-1.159, -5.932, 14.325], [-3.381, -5.836, 14.386], [-1.503, -1.856, 14.463], [-3.366, -12.083, 15.352], [-3.465, -7.902, 15.362], [-1.014, -7.988, 15.355], [-3.402, -3.775, 15.416], [-0.964, -12.046, 15.45], [-1.077, -3.891, 15.462], [-5.333, -5.918, 16.286], [-5.293, -9.997, 16.229], [-5.384, -1.864, 16.28], [-2.268, -5.954, 16.939], [-2.259, -9.992, 16.927], [-2.314, -1.813, 16.957], [-4.063, -3.872, 17.685], [-4.065, -7.96, 17.681], [-4.059, -12.051, 17.661], [-0.396, -3.9, 17.782], [-0.4, -7.97, 17.729], [-0.373, -12.038, 17.766], [-4.126, -5.92, 18.858], [-4.13, -10.008, 18.854], [-4.131, -1.825, 18.88], [-0.449, -5.944, 18.988], [-0.45, -9.999, 18.978], [-0.448, -1.83, 18.974], [-2.225, -3.878, 19.77], [-2.229, -7.986, 19.778], [-2.23, -12.033, 19.779], [-5.262, -3.878, 20.355], [-5.27, -7.982, 20.391], [-5.27, -12.037, 20.371], [-3.485, -5.922, 21.146], [-3.502, -10.016, 21.194], [-3.483, -1.838, 21.176], [-1.088, -5.948, 21.282], [-1.091, -9.995, 21.323], [-1.082, -1.807, 21.261], [-3.477, -3.876, 22.39], [-3.387, -7.969, 22.388], [-3.429, -12.056, 22.389], [-1.046, -3.853, 22.397], [-0.996, -7.974, 22.533], [-1.021, -12.052, 22.486], [-5.308, -5.937, 23.179], [-5.311, -10.035, 23.298], [-5.309, -1.811, 23.228], [-2.312, -5.884, 23.806], [-2.29, -10.031, 23.911], [-2.293, -1.844, 23.881]]}, "structure_relaxed_in_r2scan": {"lattice_angstrom": [[-6.077, 0.0, 0.0], [0.0, -12.256, 0.0], [2.26, 1.945, 39.738]], "species": ["Ni", "Si", "Si", "Si", "Ni", "Ni", "Si", "Ni", "Ni", "Ni", "Si", "Si", "Ga", "Sc", "Sc", "Sc", "Sc", "Sc", "Sc", "Ga", "Ga", "Ga", "O", "O", "O", "O", "O", "O", "O", "O", "Sc", "Sc", "Ga", "Ga", "Ga", "Ga", "O", "O", "O", "O", "O", "O", "O", "O", "Ga", "Ga", "Ga", "O", "Ga", "O", "O", "O", "Ga", "Ga", "Ga", "Ga", "O", "O", "O", "O", "O", "O", "O", "O", "Ga", "Ga", "Ga", "Ga", "O", "O", "O", "O", "Ga", "Ga", "Ga", "Ga", "O", "O", "O", "O", "O", "O", "O", "O", "Ga", "Ga", "Ga", "Ga", "O", "O", "O", "O", "Ga", "Ga", "Ga", "Ga", "O", "O", "O", "O", "O", "O", "O", "O", "Ga", "Ga", "Ga", "Ga", "O", "O", "O", "O", "Ga", "Ga", "Ga", "Ga", "O", "O", "O", "O", "O", "O", "O", "O", "Ga", "Ga", "Ga", "Ga", "O", "O", "O", "O", "Ga", "Ga", "Ga", "Ga", "O", "O", "O", "O", "O", "O", "O", "O", "Ga", "Ga", "Ga", "Ga", "O", "O", "O", "O", "Ga", "Ga", "Ga", "Ga", "O", "O", "O", "O", "O", "O", "O", "O", "Ga", "Ga", "Ga", "Ga", "O", "O", "Ga", "O", "Ga", "Ga", "Ga", "O", "O", "O", "O", "O", "O", "O", "O", "O", "Sc", "Sc", "Sc", "Sc", "Sc", "Sc", "Ga", "Si", "Ni", "Si", "Ni", "Si", "Ni", "Ni", "Ni", "Si", "Ni", "Si", "Si", "Sc", "Sc", "Sc", "Sc", "Sc", "Sc", "Si", "Si", "Si", "Ni", "Ni", "Ni", "Ni", "Ni", "Ni", "Si", "Si", "Si", "Sc", "Sc", "Sc", "Sc", "Sc", "Sc", "Si", "Si", "Si", "Ni", "Ni", "Ni", "Ni", "Ni", "Ni", "Si", "Si", "Si", "Sc", "Sc", "Sc", "Sc", "Sc", "Sc"], "cartesian_positions_angstrom": [[-2.709, -5.718, -15.16], [-0.297, -1.792, -15.117], [-0.287, -5.831, -15.107], [-0.301, -9.94, -15.028], [-2.688, -1.772, -15.028], [-2.708, -9.861, -14.86], [-2.599, -7.649, -14.09], [-0.397, -7.858, -14.029], [-0.355, -12.017, -13.961], [-0.341, -3.846, -13.97], [-2.664, -3.824, -13.944], [-2.761, -11.984, -13.936], [-4.524, -8.829, -13.311], [-4.509, -1.687, -13.024], [-4.494, -6.026, -12.797], [-1.426, -5.84, -12.368], [-1.404, -1.389, -12.345], [-1.598, -10.595, -11.916], [-4.628, -11.091, -12.006], [-5.955, -3.629, -11.751], [-2.747, -8.226, -11.546], [-2.993, -3.547, -11.569], [-3.118, -6.374, -11.012], [-5.887, -6.453, -11.013], [-4.656, -0.476, -10.703], [-1.5, -0.227, -10.695], [-1.447, -4.372, -10.607], [-3.199, -10.538, -10.629], [-6.076, -10.36, -10.569], [-4.504, -4.236, -10.279], [0.009, -8.372, -10.336], [-4.623, -2.321, -9.76], [-4.484, -5.946, -9.643], [-0.052, -11.987, -9.52], [-3.025, -12.01, -9.548], [-1.471, -5.701, -9.341], [-1.385, -7.547, -8.875], [-4.618, -7.65, -8.845], [-3.108, -1.475, -8.684], [-0.007, -1.496, -8.659], [-3.022, -5.561, -8.184], [-4.601, -11.616, -8.16], [-1.535, -11.655, -8.165], [-6.048, -5.479, -8.149], [-1.548, -1.33, -7.459], [-3.028, -7.486, -7.498], [-6.064, -7.397, -7.396], [-4.553, -3.195, -7.26], [-4.574, -1.143, -7.266], [-0.02, -9.339, -7.233], [-1.548, -3.243, -7.162], [-3.022, -9.356, -7.214], [-4.566, -10.277, -6.861], [-1.515, -10.341, -6.846], [-3.067, -4.217, -6.843], [-6.072, -4.156, -6.831], [-4.53, -7.076, -6.277], [-3.019, -0.868, -6.218], [-1.533, -7.071, -6.277], [-0.05, -0.885, -6.216], [-4.559, -10.727, -5.064], [-3.05, -4.622, -5.052], [-1.518, -10.73, -5.046], [0.007, -4.613, -5.051], [-4.557, -7.505, -4.484], [-3.038, -1.377, -4.484], [-1.519, -7.505, -4.484], [0.0, -1.377, -4.484], [-4.557, -2.371, -4.196], [-3.038, -8.498, -4.196], [-1.519, -2.371, -4.196], [0.0, -8.498, -4.196], [-4.557, -4.28, -3.866], [-3.038, -10.408, -3.866], [-1.519, -4.28, -3.866], [0.0, -10.408, -3.866], [-4.557, -6.171, -3.178], [-3.038, -0.043, -3.178], [-1.519, -6.171, -3.178], [0.0, -0.043, -3.178], [-4.557, -10.242, -2.462], [-3.038, -4.115, -2.462], [-1.519, -10.242, -2.462], [0.0, -4.115, -2.462], [-4.557, -12.133, -1.775], [-3.038, -6.005, -1.775], [-1.519, -12.133, -1.775], [0.0, -6.005, -1.775], [-4.557, -1.787, -1.445], [-3.038, -7.915, -1.445], [-1.519, -1.787, -1.445], [0.0, -7.915, -1.445], [-4.557, -8.908, -1.156], [-3.038, -2.78, -1.156], [-1.519, -8.908, -1.156], [0.0, -2.78, -1.156], [-4.557, -5.652, -0.616], [-3.038, -11.78, -0.616], [-1.519, -5.652, -0.616], [0.0, -11.78, -0.616], [-4.557, -9.376, 0.616], [-3.038, -3.248, 0.616], [-1.519, -9.376, 0.616], [0.0, -3.248, 0.616], [-4.557, -6.119, 1.156], [-3.038, -12.247, 1.156], [-1.519, -6.119, 1.156], [0.0, -12.247, 1.156], [-4.557, -0.985, 1.445], [-3.038, -7.113, 1.445], [-1.519, -0.985, 1.445], [0.0, -7.113, 1.445], [-4.557, -2.894, 1.775], [-3.038, -9.022, 1.775], [-1.519, -2.894, 1.775], [0.0, -9.022, 1.775], [-4.557, -4.785, 2.462], [-3.038, -10.913, 2.462], [-1.519, -4.785, 2.462], [0.0, -10.913, 2.462], [-4.557, -8.857, 3.178], [-3.038, -2.729, 3.178], [-1.519, -8.857, 3.178], [0.0, -2.729, 3.178], [-4.557, -10.747, 3.866], [-3.038, -4.619, 3.866], [-1.519, -10.747, 3.866], [0.0, -4.619, 3.866], [-4.557, -0.401, 4.196], [-3.038, -6.529, 4.196], [-1.519, -0.401, 4.196], [0.0, -6.529, 4.196], [-4.557, -7.522, 4.484], [-3.038, -1.394, 4.484], [-1.519, -7.522, 4.484], [0.0, -1.394, 4.484], [-4.553, -4.272, 5.033], [-3.032, -10.388, 5.018], [-1.522, -4.274, 5.036], [0.001, -10.385, 5.021], [-4.557, -7.934, 6.265], [-3.023, -1.885, 6.264], [-1.522, -7.924, 6.266], [0.004, -1.896, 6.26], [-4.55, -4.736, 6.806], [-1.522, -4.732, 6.812], [-3.024, -10.835, 6.802], [-6.058, -10.823, 6.809], [-4.544, -11.871, 7.005], [-1.5, -11.851, 7.085], [0.002, -5.691, 7.134], [-3.035, -5.69, 7.202], [-4.55, -1.506, 7.401], [-1.505, -1.499, 7.414], [-0.0, -7.614, 7.436], [-3.035, -7.633, 7.441], [-3.034, -9.493, 8.076], [-0.03, -9.473, 8.08], [-4.526, -3.412, 8.145], [-1.516, -3.417, 8.17], [-4.535, -7.427, 8.837], [-0.0, -1.371, 8.83], [-3.03, -1.335, 8.833], [-1.499, -7.417, 8.853], [-6.03, -3.292, 9.492], [-3.003, -3.186, 9.534], [-1.477, -9.324, 9.57], [-4.525, -9.295, 9.578], [-4.671, -11.212, 9.568], [-1.612, -11.244, 9.804], [-0.07, -12.169, 10.003], [-5.994, -5.15, 9.957], [-3.181, -12.148, 10.012], [-4.495, -6.178, 10.237], [-1.42, -6.164, 10.236], [-2.967, -5.094, 10.264], [-2.984, -9.046, 10.672], [-6.03, -9.157, 10.734], [-4.507, -2.899, 10.781], [-1.461, -2.972, 10.842], [-3.568, -0.007, 11.777], [-0.251, -0.388, 11.781], [-4.443, -7.097, 11.798], [-1.217, -6.992, 11.861], [-6.034, -2.405, 12.232], [-2.998, -3.715, 12.4], [-2.803, -8.042, 12.458], [-5.861, -8.282, 12.597], [-1.959, -12.026, 12.867], [-5.018, -11.819, 13.213], [-5.32, -4.498, 13.766], [-3.738, -1.834, 14.187], [-1.112, -10.012, 14.303], [-3.426, -9.922, 14.279], [-1.123, -5.991, 14.269], [-3.342, -5.815, 14.354], [-1.518, -1.88, 14.403], [-3.38, -12.047, 15.346], [-3.427, -7.891, 15.364], [-1.029, -7.99, 15.361], [-3.454, -3.773, 15.434], [-1.014, -12.05, 15.464], [-1.124, -3.921, 15.41], [-5.331, -5.93, 16.257], [-5.344, -9.996, 16.222], [-5.439, -1.879, 16.243], [-2.283, -5.949, 16.927], [-2.318, -9.991, 16.889], [-2.369, -1.828, 16.916], [-4.12, -3.876, 17.687], [-4.113, -7.959, 17.67], [-4.103, -12.053, 17.645], [-0.449, -3.911, 17.73], [-0.43, -7.961, 17.708], [-0.395, -12.05, 17.736], [-4.133, -5.928, 18.871], [-4.138, -10.008, 18.852], [-4.145, -1.82, 18.866], [-0.426, -5.942, 18.937], [-0.453, -10.003, 18.928], [-0.448, -1.844, 18.916], [-2.227, -3.892, 19.741], [-2.238, -7.989, 19.749], [-2.23, -12.032, 19.739], [-5.261, -3.878, 20.315], [-5.28, -7.986, 20.364], [-5.27, -12.04, 20.322], [-3.459, -5.931, 21.136], [-3.498, -10.019, 21.159], [-3.464, -1.835, 21.126], [-1.077, -5.938, 21.212], [-1.105, -10.005, 21.254], [-1.089, -1.814, 21.183], [-3.473, -3.875, 22.327], [-3.44, -7.975, 22.366], [-3.452, -12.066, 22.329], [-1.06, -3.856, 22.354], [-1.048, -7.969, 22.484], [-1.062, -12.06, 22.423], [-5.329, -5.947, 23.139], [-5.371, -10.024, 23.242], [-5.338, -1.835, 23.149], [-2.312, -5.886, 23.765], [-2.356, -10.009, 23.832], [-2.316, -1.848, 23.819]]}}, {"contact_face": "(101)", "contact_strains_percent": [4.0, -4.7], "area_angstrom2": 74.5, "formula": "Ga63Ni24O103Sc29Si24", "electron_barrier_eV": 0.02, "hole_barrier_eV": 4.17, "interface_energy_J_per_m2": -1.77, "rough_electron_barriers_at_the_semiconductors_upper_and_lower_faces_from_the_field_in_its_middle_eV": [-0.12, 0.16], "k_mesh": [4, 4, 1], "largest_force_eV_per_angstrom": 0.059, "relaxation_settled": true, "thickest_mixed_layer_angstrom": 2.3, "contact_atoms": 77, "contact_atoms_over_3.6_angstrom_from_the_semiconductors": 44, "structure_from_the_learned_potential": {"lattice_angstrom": [[4.557, 6.128, 0.0], [-7.596, 6.128, 0.0], [3.032, -0.373, 39.67]], "species": ["Si", "Sc", "Si", "Sc", "Sc", "Sc", "Ni", "Ni", "Ni", "Si", "Si", "Ni", "Si", "Ni", "Ni", "Si", "Ni", "Ni", "Si", "Si", "Sc", "Sc", "Sc", "Sc", "Sc", "O", "O", "O", "O", "O", "O", "O", "O", "O", "Ga", "Ga", "Ga", "O", "O", "Ga", "O", "Ga", "Ga", "Ga", "Ga", "O", "O", "O", "O", "O", "O", "O", "O", "Ga", "Ga", "Ga", "Ga", "O", "O", "O", "O", "Ga", "Ga", "Ga", "Ga", "O", "O", "O", "O", "O", "O", "O", "O", "Ga", "Ga", "Ga", "Ga", "O", "O", "O", "O", "Ga", "Ga", "Ga", "Ga", "O", "O", "O", "O", "O", "O", "O", "O", "Ga", "Ga", "Ga", "Ga", "O", "O", "O", "O", "Ga", "Ga", "Ga", "Ga", "O", "O", "O", "O", "O", "O", "O", "O", "Ga", "Ga", "Ga", "Ga", "O", "O", "O", "O", "Ga", "Ga", "Ga", "Ga", "O", "O", "O", "O", "O", "O", "O", "O", "Ga", "Ga", "Ga", "Ga", "O", "O", "O", "O", "Ga", "Ga", "Ga", "Ga", "O", "O", "O", "O", "O", "O", "O", "O", "Ga", "Ga", "Ga", "Ga", "O", "O", "O", "O", "Ga", "Ga", "Ga", "Ga", "O", "O", "O", "O", "O", "O", "O", "O", "Ga", "Ga", "Ga", "Ga", "O", "Ga", "O", "Ga", "O", "O", "Sc", "O", "O", "O", "O", "Sc", "O", "Sc", "Ga", "Sc", "O", "O", "Sc", "Si", "Sc", "Sc", "Si", "Sc", "Si", "Ni", "Si", "Ni", "Ni", "Ni", "Ni", "Ni", "Si", "Si", "Ni", "Ni", "Sc", "Sc", "Sc", "Sc", "Si", "Si", "Si", "Si", "Sc", "Sc", "Sc", "Sc", "Ni", "Ni", "Si", "Si", "Ni", "Ni", "Ni", "Ni", "Si", "Si", "Ni", "Ni", "Sc", "Sc", "Sc", "Sc", "Si", "Si"], "cartesian_positions_angstrom": [[-3.133, 9.716, -16.344], [2.437, 5.43, -16.256], [-5.529, 6.66, -16.302], [-0.036, 2.239, -16.244], [-2.832, 6.852, -16.124], [-0.417, 10.071, -16.101], [-0.464, 5.166, -15.712], [1.796, 8.163, -15.678], [-4.864, 8.647, -15.256], [-2.522, 4.306, -15.106], [-0.371, 7.435, -14.924], [-2.55, 11.588, -15.0], [1.126, 3.925, -14.534], [-2.104, 8.934, -14.499], [-4.824, 6.05, -14.212], [3.415, 6.956, -14.173], [-0.924, 3.087, -14.083], [1.26, 6.178, -14.094], [-3.733, 7.869, -13.497], [-1.401, 10.452, -13.044], [1.448, 8.398, -12.795], [-6.3, 7.638, -12.603], [3.145, 4.856, -12.456], [-3.256, 5.377, -12.366], [0.014, 5.0, -12.283], [-4.56, 3.791, -11.985], [-1.741, 3.94, -11.883], [-2.578, 10.405, -11.777], [1.507, 3.704, -11.727], [-6.058, 6.619, -10.824], [3.019, 6.02, -10.768], [-0.022, 6.122, -10.674], [-3.04, 6.21, -10.642], [1.495, 8.359, -10.278], [-2.926, 9.504, -10.149], [-0.018, 9.43, -10.107], [-1.578, 3.343, -10.082], [-1.491, 8.401, -9.983], [-0.086, 2.321, -9.959], [1.529, 3.226, -9.924], [-4.438, 8.534, -9.887], [-0.011, 0.392, -9.64], [1.533, 6.46, -9.568], [-4.567, 6.619, -9.539], [-1.521, 6.537, -9.482], [-4.587, 4.685, -8.92], [-2.97, 10.84, -8.867], [-1.555, 4.649, -8.812], [1.504, 4.64, -8.768], [3.016, 6.737, -8.198], [-6.049, 6.772, -8.164], [0.004, 6.733, -8.146], [-3.039, 6.733, -8.109], [-1.524, 10.992, -7.429], [3.042, 4.865, -7.389], [-3.041, 4.854, -7.402], [0.007, 4.846, -7.369], [-3.046, 2.907, -7.292], [-1.52, 9.06, -7.205], [0.002, 2.916, -7.179], [-4.558, 9.076, -7.149], [-1.527, 1.931, -6.834], [-0.005, 8.073, -6.816], [-3.037, 8.083, -6.801], [-6.071, 8.064, -6.793], [-3.034, 11.354, -6.283], [-4.561, 5.174, -6.294], [1.523, 5.235, -6.26], [-1.521, 5.192, -6.272], [0.001, 7.626, -5.06], [-1.526, 1.5, -5.069], [-3.037, 7.61, -5.049], [-6.075, 7.598, -5.045], [-3.038, 10.878, -4.484], [-4.557, 4.751, -4.484], [1.519, 4.751, -4.484], [-1.519, 4.751, -4.484], [0.0, 3.757, -4.196], [-4.557, 9.885, -4.196], [-3.038, 3.757, -4.196], [-1.519, 9.885, -4.196], [0.0, 1.848, -3.866], [-4.557, 7.976, -3.866], [1.519, 7.976, -3.866], [-1.519, 7.976, -3.866], [-3.038, 12.213, -3.178], [-4.557, 6.085, -3.178], [1.519, 6.085, -3.178], [-1.519, 6.085, -3.178], [0.0, 8.141, -2.462], [-1.519, 2.013, -2.462], [-3.038, 8.141, -2.462], [-6.076, 8.141, -2.462], [0.0, 6.251, -1.775], [3.038, 6.251, -1.775], [-3.038, 6.251, -1.775], [-6.076, 6.251, -1.775], [0.0, 4.341, -1.445], [3.038, 4.341, -1.445], [-3.038, 4.341, -1.445], [-1.519, 10.469, -1.445], [0.0, 9.476, -1.156], [-1.519, 3.348, -1.156], [-3.038, 9.476, -1.156], [1.519, 3.348, -1.156], [0.0, 0.476, -0.616], [-4.557, 6.604, -0.616], [1.519, 6.604, -0.616], [-1.519, 6.604, -0.616], [0.0, 9.008, 0.616], [-1.519, 2.88, 0.616], [-3.038, 9.008, 0.616], [1.519, 2.88, 0.616], [0.0, 0.008, 1.156], [-4.557, 6.136, 1.156], [1.519, 6.136, 1.156], [-1.519, 6.136, 1.156], [0.0, 5.143, 1.445], [3.038, 5.143, 1.445], [-3.038, 5.143, 1.445], [-6.076, 5.143, 1.445], [0.0, 3.233, 1.775], [-4.557, 9.361, 1.775], [-3.038, 3.233, 1.775], [-1.519, 9.361, 1.775], [0.0, 1.343, 2.462], [-4.557, 7.471, 2.462], [1.519, 7.471, 2.462], [-1.519, 7.471, 2.462], [0.0, 9.527, 3.178], [-1.519, 3.399, 3.178], [-3.038, 9.527, 3.178], [1.519, 3.399, 3.178], [0.0, 7.636, 3.866], [-1.519, 1.509, 3.866], [-3.038, 7.636, 3.866], [-6.076, 7.636, 3.866], [0.0, 5.727, 4.196], [3.038, 5.727, 4.196], [-3.038, 5.727, 4.196], [-6.076, 5.727, 4.196], [-4.557, 4.734, 4.484], [-1.519, 4.734, 4.484], [-3.038, 10.861, 4.484], [1.519, 4.734, 4.484], [0.007, 1.883, 5.034], [-4.561, 7.99, 5.068], [1.519, 7.999, 5.058], [-1.518, 7.998, 5.062], [-4.514, 4.312, 6.316], [-1.521, 4.31, 6.29], [-3.058, 10.403, 6.256], [1.482, 4.34, 6.303], [0.034, 1.367, 6.75], [1.522, 7.534, 6.802], [-1.53, 7.518, 6.806], [-4.545, 7.524, 6.82], [3.056, 6.576, 7.181], [-6.058, 6.531, 7.21], [-3.033, 6.592, 7.274], [-0.004, 6.622, 7.289], [-1.524, 10.758, 7.33], [3.014, 4.651, 7.381], [-0.044, 4.7, 7.474], [-2.973, 4.679, 7.538], [-1.567, 8.906, 8.098], [0.12, 2.66, 8.102], [-4.555, 8.882, 8.132], [-3.046, 2.666, 8.219], [-3.063, 10.929, 8.755], [-1.478, 4.658, 8.866], [1.452, 4.89, 8.882], [-4.362, 4.798, 8.969], [-1.364, 2.847, 9.314], [-0.118, 9.08, 9.34], [1.563, 2.96, 9.447], [-3.049, 9.098, 9.571], [2.979, 7.186, 9.958], [4.525, 6.145, 9.95], [-6.055, 7.147, 10.08], [1.35, 6.258, 10.153], [0.119, 7.571, 10.425], [-2.881, 7.38, 10.443], [-4.34, 6.108, 10.55], [-1.448, 9.674, 10.659], [-4.631, 9.473, 10.664], [0.062, 3.056, 10.749], [-3.058, 11.899, 11.802], [-1.439, 8.029, 11.822], [1.343, 5.456, 11.874], [0.864, 1.444, 12.195], [-0.244, 4.274, 12.209], [3.168, 4.393, 12.301], [-5.032, 6.431, 12.502], [-2.948, 9.185, 12.944], [-1.567, 10.814, 13.647], [-1.745, 5.792, 13.813], [-3.88, 7.534, 13.91], [1.026, 6.236, 13.897], [0.449, 8.943, 14.032], [-1.419, 2.977, 14.217], [1.258, 3.358, 14.61], [-6.606, 7.295, 14.839], [3.525, 6.432, 14.883], [-4.292, 10.312, 14.864], [-3.357, 4.739, 15.015], [-1.057, 7.623, 15.093], [1.701, 7.862, 15.906], [-0.574, 4.934, 15.76], [-5.105, 6.051, 15.952], [-2.758, 9.093, 16.014], [-2.654, 11.403, 16.453], [-4.911, 8.359, 16.472], [-0.061, 2.022, 16.934], [2.106, 4.998, 16.87], [-0.312, 9.59, 16.901], [-2.656, 6.498, 16.952], [-2.207, 3.762, 16.938], [0.02, 6.81, 17.023], [4.012, 6.002, 18.634], [1.732, 2.983, 18.703], [-5.451, 6.336, 18.7], [-3.167, 9.38, 18.702], [1.872, 7.823, 18.773], [-0.449, 4.751, 18.801], [-3.118, 4.467, 19.16], [-0.827, 7.519, 19.198], [-0.654, 9.787, 19.655], [-2.924, 6.736, 19.675], [0.044, 1.835, 19.789], [2.37, 4.922, 19.824], [-2.488, 11.267, 20.581], [-4.729, 8.237, 20.611], [-1.727, 3.294, 20.766], [0.589, 6.36, 20.752], [0.743, 8.621, 21.216], [-1.518, 5.559, 21.254], [-4.214, 5.278, 21.571], [-1.972, 8.361, 21.611], [3.055, 6.812, 21.87], [0.771, 3.72, 21.763], [-6.415, 7.091, 21.666], [-4.143, 10.197, 21.764]]}, "structure_relaxed_in_r2scan": {"lattice_angstrom": [[4.557, 6.128, 0.0], [-7.596, 6.128, 0.0], [3.043, -0.4, 39.643]], "species": ["Si", "Sc", "Si", "Sc", "Sc", "Sc", "Ni", "Ni", "Ni", "Si", "Si", "Ni", "Si", "Ni", "Ni", "Si", "Ni", "Ni", "Si", "Si", "Sc", "Sc", "Sc", "Sc", "Sc", "O", "O", "O", "O", "O", "O", "O", "O", "O", "Ga", "Ga", "Ga", "O", "O", "Ga", "O", "Ga", "Ga", "Ga", "Ga", "O", "O", "O", "O", "O", "O", "O", "O", "Ga", "Ga", "Ga", "Ga", "O", "O", "O", "O", "Ga", "Ga", "Ga", "Ga", "O", "O", "O", "O", "O", "O", "O", "O", "Ga", "Ga", "Ga", "Ga", "O", "O", "O", "O", "Ga", "Ga", "Ga", "Ga", "O", "O", "O", "O", "O", "O", "O", "O", "Ga", "Ga", "Ga", "Ga", "O", "O", "O", "O", "Ga", "Ga", "Ga", "Ga", "O", "O", "O", "O", "O", "O", "O", "O", "Ga", "Ga", "Ga", "Ga", "O", "O", "O", "O", "Ga", "Ga", "Ga", "Ga", "O", "O", "O", "O", "O", "O", "O", "O", "Ga", "Ga", "Ga", "Ga", "O", "O", "O", "O", "Ga", "Ga", "Ga", "Ga", "O", "O", "O", "O", "O", "O", "O", "O", "Ga", "Ga", "Ga", "Ga", "O", "O", "O", "O", "Ga", "Ga", "Ga", "Ga", "O", "O", "O", "O", "O", "O", "O", "O", "Ga", "Ga", "Ga", "Ga", "O", "Ga", "O", "Ga", "O", "O", "Sc", "O", "O", "O", "O", "Sc", "O", "Sc", "Ga", "Sc", "O", "O", "Sc", "Si", "Sc", "Sc", "Si", "Sc", "Si", "Ni", "Si", "Ni", "Ni", "Ni", "Ni", "Ni", "Si", "Si", "Ni", "Ni", "Sc", "Sc", "Sc", "Sc", "Si", "Si", "Si", "Si", "Sc", "Sc", "Sc", "Sc", "Ni", "Ni", "Si", "Si", "Ni", "Ni", "Ni", "Ni", "Si", "Si", "Ni", "Ni", "Sc", "Sc", "Sc", "Sc", "Si", "Si"], "cartesian_positions_angstrom": [[-3.118, 9.709, -16.311], [2.427, 5.461, -16.263], [-5.531, 6.669, -16.262], [-0.049, 2.228, -16.253], [-2.828, 6.855, -16.078], [-0.407, 10.088, -16.11], [-0.453, 5.163, -15.723], [1.818, 8.152, -15.727], [-4.854, 8.681, -15.245], [-2.518, 4.295, -15.068], [-0.324, 7.422, -14.94], [-2.572, 11.584, -14.999], [1.124, 3.923, -14.564], [-2.071, 8.922, -14.47], [-4.826, 6.061, -14.172], [3.424, 6.951, -14.128], [-0.908, 3.071, -14.097], [1.298, 6.171, -14.087], [-3.754, 7.927, -13.464], [-1.385, 10.485, -13.033], [1.444, 8.489, -12.888], [-6.312, 7.637, -12.667], [3.159, 4.738, -12.559], [-3.269, 5.413, -12.364], [-0.014, 4.98, -12.338], [-4.555, 3.798, -11.943], [-1.785, 3.981, -11.803], [-2.549, 10.457, -11.732], [1.472, 3.702, -11.727], [-6.058, 6.679, -10.784], [3.024, 5.944, -10.74], [-0.043, 6.09, -10.665], [-3.053, 6.238, -10.608], [1.493, 8.346, -10.188], [-2.924, 9.524, -10.154], [-0.01, 9.428, -10.109], [-1.589, 3.342, -10.07], [-1.495, 8.422, -9.911], [-0.102, 2.328, -9.861], [1.515, 3.222, -9.951], [-4.434, 8.573, -9.818], [-0.032, 0.384, -9.694], [1.535, 6.434, -9.627], [-4.572, 6.647, -9.535], [-1.519, 6.54, -9.5], [-4.577, 4.678, -8.882], [-2.959, 10.848, -8.832], [-1.562, 4.648, -8.771], [1.492, 4.626, -8.749], [3.008, 6.723, -8.168], [-6.016, 6.772, -8.113], [-0.013, 6.727, -8.12], [-3.04, 6.74, -8.075], [-1.518, 11.011, -7.438], [3.042, 4.88, -7.409], [-3.043, 4.865, -7.412], [-0.0, 4.855, -7.386], [-3.045, 2.916, -7.201], [-1.518, 9.08, -7.119], [-0.002, 2.927, -7.087], [-4.554, 9.1, -7.068], [-1.525, 1.92, -6.839], [-0.008, 8.066, -6.82], [-3.036, 8.092, -6.802], [-6.066, 8.076, -6.791], [-3.034, 11.364, -6.259], [-4.557, 5.183, -6.267], [1.52, 5.239, -6.242], [-1.523, 5.204, -6.248], [0.0, 7.637, -5.032], [-1.525, 1.508, -5.04], [-3.038, 7.626, -5.023], [-6.073, 7.615, -5.017], [-3.038, 10.878, -4.484], [-4.557, 4.751, -4.484], [1.519, 4.751, -4.484], [-1.519, 4.751, -4.484], [0.0, 3.757, -4.196], [-4.557, 9.885, -4.196], [-3.038, 3.757, -4.196], [-1.519, 9.885, -4.196], [0.0, 1.848, -3.866], [-4.557, 7.976, -3.866], [1.519, 7.976, -3.866], [-1.519, 7.976, -3.866], [-3.038, 12.213, -3.178], [-4.557, 6.085, -3.178], [1.519, 6.085, -3.178], [-1.519, 6.085, -3.178], [0.0, 8.141, -2.462], [-1.519, 2.013, -2.462], [-3.038, 8.141, -2.462], [-6.076, 8.141, -2.462], [0.0, 6.251, -1.775], [3.038, 6.251, -1.775], [-3.038, 6.251, -1.775], [-6.076, 6.251, -1.775], [0.0, 4.341, -1.445], [3.038, 4.341, -1.445], [-3.038, 4.341, -1.445], [-1.519, 10.469, -1.445], [0.0, 9.476, -1.156], [-1.519, 3.348, -1.156], [-3.038, 9.476, -1.156], [1.519, 3.348, -1.156], [0.0, 0.476, -0.616], [-4.557, 6.604, -0.616], [1.519, 6.604, -0.616], [-1.519, 6.604, -0.616], [0.0, 9.008, 0.616], [-1.519, 2.88, 0.616], [-3.038, 9.008, 0.616], [1.519, 2.88, 0.616], [0.0, 0.008, 1.156], [-4.557, 6.136, 1.156], [1.519, 6.136, 1.156], [-1.519, 6.136, 1.156], [0.0, 5.143, 1.445], [3.038, 5.143, 1.445], [-3.038, 5.143, 1.445], [-6.076, 5.143, 1.445], [0.0, 3.233, 1.775], [-4.557, 9.361, 1.775], [-3.038, 3.233, 1.775], [-1.519, 9.361, 1.775], [0.0, 1.343, 2.462], [-4.557, 7.471, 2.462], [1.519, 7.471, 2.462], [-1.519, 7.471, 2.462], [0.0, 9.527, 3.178], [-1.519, 3.399, 3.178], [-3.038, 9.527, 3.178], [1.519, 3.399, 3.178], [0.0, 7.636, 3.866], [-1.519, 1.509, 3.866], [-3.038, 7.636, 3.866], [-6.076, 7.636, 3.866], [0.0, 5.727, 4.196], [3.038, 5.727, 4.196], [-3.038, 5.727, 4.196], [-6.076, 5.727, 4.196], [-4.557, 4.734, 4.484], [-1.519, 4.734, 4.484], [-3.038, 10.861, 4.484], [1.519, 4.734, 4.484], [0.007, 1.866, 5.006], [-4.558, 7.98, 5.039], [1.519, 7.981, 5.033], [-1.521, 7.981, 5.032], [-4.518, 4.287, 6.279], [-1.52, 4.289, 6.26], [-3.039, 10.403, 6.244], [1.498, 4.32, 6.275], [0.031, 1.368, 6.749], [1.52, 7.53, 6.808], [-1.532, 7.519, 6.805], [-4.543, 7.528, 6.82], [3.054, 6.557, 7.101], [-6.054, 6.527, 7.132], [-3.035, 6.567, 7.197], [-0.008, 6.589, 7.191], [-1.497, 10.754, 7.373], [3.024, 4.642, 7.394], [-0.038, 4.676, 7.476], [-2.98, 4.655, 7.536], [-1.559, 8.883, 8.08], [0.109, 2.672, 8.062], [-4.552, 8.881, 8.107], [-3.051, 2.664, 8.195], [-3.046, 10.939, 8.736], [-1.491, 4.649, 8.822], [1.461, 4.892, 8.84], [-4.427, 4.791, 8.891], [-1.343, 2.848, 9.347], [-0.12, 9.058, 9.354], [1.582, 2.944, 9.454], [-3.034, 9.1, 9.604], [2.989, 7.16, 9.915], [4.55, 6.139, 9.969], [-6.037, 7.143, 10.029], [1.365, 6.242, 10.174], [0.102, 7.528, 10.385], [-2.914, 7.366, 10.402], [-4.361, 6.098, 10.57], [-1.438, 9.653, 10.634], [-4.609, 9.525, 10.624], [0.089, 3.058, 10.682], [-3.056, 11.871, 11.79], [-1.464, 7.993, 11.855], [1.344, 5.442, 11.873], [0.803, 1.447, 12.266], [-0.284, 4.264, 12.192], [3.171, 4.371, 12.334], [-5.044, 6.442, 12.463], [-2.927, 9.147, 12.856], [-1.582, 10.838, 13.656], [-1.766, 5.848, 13.881], [-3.921, 7.544, 13.898], [1.005, 6.228, 13.908], [0.421, 8.951, 14.027], [-1.441, 3.011, 14.218], [1.242, 3.374, 14.658], [-6.62, 7.304, 14.827], [3.515, 6.461, 14.869], [-4.325, 10.359, 14.878], [-3.407, 4.766, 15.019], [-1.09, 7.679, 15.131], [1.74, 7.847, 15.915], [-0.561, 4.936, 15.77], [-5.138, 6.084, 15.946], [-2.816, 9.13, 16.014], [-2.672, 11.419, 16.494], [-4.94, 8.38, 16.516], [-0.076, 2.003, 16.958], [2.131, 5.024, 16.905], [-0.33, 9.599, 16.878], [-2.658, 6.497, 16.932], [-2.214, 3.765, 16.931], [0.027, 6.819, 16.985], [4.03, 6.004, 18.712], [1.742, 2.98, 18.735], [-5.442, 6.344, 18.699], [-3.166, 9.374, 18.722], [1.838, 7.825, 18.772], [-0.449, 4.768, 18.796], [-3.118, 4.459, 19.107], [-0.828, 7.535, 19.114], [-0.63, 9.776, 19.662], [-2.896, 6.708, 19.661], [-0.003, 1.898, 19.749], [2.303, 4.978, 19.786], [-2.407, 11.19, 20.594], [-4.678, 8.177, 20.615], [-1.724, 3.286, 20.747], [0.552, 6.378, 20.767], [0.739, 8.642, 21.231], [-1.523, 5.529, 21.292], [-4.193, 5.289, 21.58], [-1.939, 8.301, 21.598], [3.038, 6.798, 21.813], [0.775, 3.72, 21.757], [-6.434, 7.088, 21.613], [-4.138, 10.179, 21.684]]}}, {"contact_face": "(101)", "contact_strains_percent": [4.0, -4.7], "area_angstrom2": 74.5, "formula": "Ga64Ni24O104Sc30Si23", "electron_barrier_eV": -0.23, "hole_barrier_eV": 4.42, "interface_energy_J_per_m2": -1.56, "rough_electron_barriers_at_the_semiconductors_upper_and_lower_faces_from_the_field_in_its_middle_eV": [-0.63, 0.17], "k_mesh": [4, 4, 1], "largest_force_eV_per_angstrom": 0.042, "relaxation_settled": true, "thickest_mixed_layer_angstrom": 0.5, "contact_atoms": 77, "contact_atoms_over_3.6_angstrom_from_the_semiconductors": 48, "structure_from_the_learned_potential": {"lattice_angstrom": [[4.557, 6.128, 0.0], [-7.596, 6.128, 0.0], [0.312, 2.949, 39.655]], "species": ["Sc", "Si", "Sc", "Si", "Sc", "Sc", "Ni", "Ni", "Ni", "Si", "Si", "Ni", "Ni", "Si", "Ni", "Si", "Ni", "Ni", "Si", "Sc", "Sc", "Sc", "Sc", "Sc", "O", "O", "O", "O", "O", "O", "O", "O", "O", "Ga", "O", "Ga", "Ga", "Ga", "O", "O", "Ga", "Ga", "Ga", "Ga", "O", "O", "O", "O", "O", "O", "O", "O", "Ga", "Ga", "Ga", "Ga", "O", "O", "O", "O", "Ga", "Ga", "Ga", "Ga", "O", "O", "O", "O", "O", "O", "O", "O", "Ga", "Ga", "Ga", "Ga", "O", "O", "O", "O", "Ga", "Ga", "Ga", "Ga", "O", "O", "O", "O", "O", "O", "O", "O", "Ga", "Ga", "Ga", "Ga", "O", "O", "O", "O", "Ga", "Ga", "Ga", "Ga", "O", "O", "O", "O", "O", "O", "O", "O", "Ga", "Ga", "Ga", "Ga", "O", "O", "O", "O", "Ga", "Ga", "Ga", "Ga", "O", "O", "O", "O", "O", "O", "O", "O", "Ga", "Ga", "Ga", "Ga", "O", "O", "O", "O", "Ga", "Ga", "Ga", "Ga", "O", "O", "O", "O", "O", "O", "O", "O", "Ga", "Ga", "Ga", "Ga", "O", "O", "O", "O", "Ga", "Ga", "Ga", "Ga", "O", "O", "O", "O", "O", "O", "O", "O", "Ga", "Ga", "Ga", "Ga", "O", "Ga", "O", "O", "O", "Ga", "Ga", "Ga", "O", "O", "O", "O", "O", "O", "O", "Sc", "Sc", "Sc", "Sc", "Sc", "O", "Sc", "Si", "Sc", "Si", "Sc", "Sc", "Ni", "Si", "Ni", "Si", "Ni", "Ni", "Ni", "Ni", "Si", "Si", "Ni", "Ni", "Sc", "Sc", "Sc", "Sc", "Si", "Si", "Si", "Si", "Sc", "Sc", "Sc", "Sc", "Ni", "Ni", "Si", "Si", "Ni", "Ni", "Ni", "Ni", "Si", "Si", "Ni", "Ni", "Sc", "Sc", "Sc", "Sc", "Si", "Si"], "cartesian_positions_angstrom": [[0.973, 1.699, -16.094], [1.173, 6.554, -16.119], [3.328, 4.884, -16.043], [-1.087, 3.442, -16.015], [-3.788, 3.228, -16.008], [-1.521, 6.217, -15.906], [-3.731, 8.065, -15.505], [-6.049, 5.013, -15.478], [0.552, 4.605, -14.96], [-1.617, 8.802, -14.8], [-3.909, 5.747, -14.674], [-1.784, 1.549, -14.856], [-2.184, 4.111, -14.134], [2.303, 3.186, -14.313], [0.208, 7.172, -14.177], [-0.047, 0.201, -14.087], [-5.518, 7.09, -13.944], [-3.263, 10.145, -13.878], [0.803, 8.951, -13.211], [0.002, 2.816, -12.942], [2.229, 5.661, -12.601], [-5.925, 5.041, -12.36], [-3.685, 7.929, -12.37], [-1.116, 5.935, -12.272], [-4.417, 3.683, -11.886], [-2.841, 9.766, -11.833], [1.417, 3.947, -11.854], [-1.409, 3.949, -11.942], [-2.711, 6.579, -11.145], [3.009, 6.17, -10.786], [-6.02, 6.089, -10.661], [0.038, 6.276, -10.697], [-4.5, 8.387, -10.181], [1.561, 3.357, -10.141], [0.045, 2.281, -10.123], [0.115, 9.396, -10.071], [-2.95, 9.466, -10.009], [-1.465, 3.364, -10.167], [1.636, 8.434, -9.904], [-1.425, 8.514, -9.714], [-0.036, 0.39, -9.633], [-4.628, 6.564, -9.426], [1.556, 6.535, -9.537], [-1.464, 6.617, -9.483], [-4.439, 4.698, -8.89], [-1.519, 4.711, -8.899], [1.538, 4.645, -8.836], [-3.038, 10.819, -8.806], [-3.044, 6.781, -8.229], [-6.078, 6.75, -8.129], [3.06, 6.729, -8.166], [0.028, 6.731, -8.105], [-3.026, 4.824, -7.43], [3.039, 4.857, -7.404], [-6.087, 4.868, -7.359], [0.004, 4.851, -7.41], [-4.548, 9.038, -7.265], [-0.011, 2.924, -7.243], [-3.038, 2.92, -7.175], [-1.515, 9.082, -7.108], [-6.084, 8.102, -6.805], [-1.517, 1.929, -6.823], [-3.035, 8.075, -6.808], [0.004, 8.072, -6.784], [-3.051, 11.349, -6.267], [-4.542, 5.217, -6.292], [1.524, 5.176, -6.281], [-1.526, 5.202, -6.296], [0.0, 7.593, -5.041], [-1.516, 1.485, -5.063], [-3.044, 7.601, -5.063], [-6.076, 7.624, -5.062], [-3.038, 10.878, -4.484], [-4.557, 4.751, -4.484], [1.519, 4.751, -4.484], [-1.519, 4.751, -4.484], [0.0, 3.757, -4.196], [-4.557, 9.885, -4.196], [-3.038, 3.757, -4.196], [-1.519, 9.885, -4.196], [0.0, 1.848, -3.866], [-4.557, 7.976, -3.866], [1.519, 7.976, -3.866], [-1.519, 7.976, -3.866], [-3.038, 12.213, -3.178], [-4.557, 6.085, -3.178], [1.519, 6.085, -3.178], [-1.519, 6.085, -3.178], [0.0, 8.141, -2.462], [-1.519, 2.013, -2.462], [-3.038, 8.141, -2.462], [-6.076, 8.141, -2.462], [0.0, 6.251, -1.775], [3.038, 6.251, -1.775], [-3.038, 6.251, -1.775], [-6.076, 6.251, -1.775], [0.0, 4.341, -1.445], [3.038, 4.341, -1.445], [-3.038, 4.341, -1.445], [-1.519, 10.469, -1.445], [0.0, 9.476, -1.156], [-1.519, 3.348, -1.156], [-3.038, 9.476, -1.156], [1.519, 3.348, -1.156], [0.0, 0.476, -0.616], [-4.557, 6.604, -0.616], [1.519, 6.604, -0.616], [-1.519, 6.604, -0.616], [0.0, 9.008, 0.616], [-1.519, 2.88, 0.616], [-3.038, 9.008, 0.616], [1.519, 2.88, 0.616], [0.0, 0.008, 1.156], [-4.557, 6.136, 1.156], [1.519, 6.136, 1.156], [-1.519, 6.136, 1.156], [0.0, 5.143, 1.445], [3.038, 5.143, 1.445], [-3.038, 5.143, 1.445], [-6.076, 5.143, 1.445], [0.0, 3.233, 1.775], [-4.557, 9.361, 1.775], [-3.038, 3.233, 1.775], [-1.519, 9.361, 1.775], [0.0, 1.343, 2.462], [-4.557, 7.471, 2.462], [1.519, 7.471, 2.462], [-1.519, 7.471, 2.462], [0.0, 9.527, 3.178], [-1.519, 3.399, 3.178], [-3.038, 9.527, 3.178], [1.519, 3.399, 3.178], [0.0, 7.636, 3.866], [-1.519, 1.509, 3.866], [-3.038, 7.636, 3.866], [-6.076, 7.636, 3.866], [0.0, 5.727, 4.196], [3.038, 5.727, 4.196], [-3.038, 5.727, 4.196], [-6.076, 5.727, 4.196], [-4.557, 4.734, 4.484], [-1.519, 4.734, 4.484], [-3.038, 10.861, 4.484], [1.519, 4.734, 4.484], [0.002, 1.874, 5.062], [-4.562, 7.997, 5.058], [1.519, 8.004, 5.063], [-1.515, 7.994, 5.087], [-4.54, 4.325, 6.319], [-1.505, 4.307, 6.282], [-3.039, 10.382, 6.283], [1.491, 4.306, 6.294], [-4.586, 7.48, 6.778], [1.533, 7.528, 6.802], [-0.009, 1.443, 6.815], [-1.5, 7.499, 6.826], [3.048, 6.555, 7.2], [-3.046, 6.58, 7.239], [-6.11, 6.556, 7.23], [0.025, 6.571, 7.272], [3.01, 4.65, 7.363], [-1.516, 10.781, 7.398], [-2.988, 4.661, 7.425], [-0.012, 4.634, 7.455], [-3.006, 2.759, 8.13], [-4.65, 8.848, 8.102], [0.016, 2.74, 8.169], [-1.497, 8.855, 8.224], [-3.024, 10.848, 8.806], [-1.493, 4.804, 8.834], [1.564, 4.788, 8.926], [-4.648, 4.817, 8.952], [-3.165, 8.967, 9.274], [0.097, 9.055, 9.397], [1.501, 2.906, 9.563], [-1.496, 2.957, 9.606], [3.071, 7.146, 9.965], [-7.574, 6.056, 10.028], [-2.987, 7.211, 9.964], [-6.066, 7.136, 10.12], [0.029, 7.258, 10.109], [1.518, 6.142, 10.179], [-4.515, 6.1, 10.285], [-1.436, 5.949, 10.399], [-3.179, 3.331, 10.753], [0.053, 3.149, 10.791], [-4.376, 9.292, 10.808], [-1.335, 9.079, 11.8], [-3.038, 11.779, 11.849], [1.367, 5.827, 12.048], [-4.136, 6.022, 12.113], [-2.946, 7.922, 12.02], [0.037, 1.704, 12.25], [0.454, 8.001, 12.282], [-2.496, 4.498, 12.442], [2.904, 4.508, 12.366], [-1.881, 2.296, 12.611], [-1.803, 10.425, 13.43], [-1.574, 6.798, 14.201], [0.607, 5.183, 14.164], [-3.979, 3.804, 14.654], [-4.304, 6.53, 14.264], [-1.735, 2.134, 14.556], [1.187, 2.59, 14.503], [-4.17, 9.29, 14.683], [3.312, 5.46, 14.906], [-6.886, 6.533, 15.044], [-2.029, 4.808, 15.204], [0.144, 7.824, 15.216], [-5.246, 5.01, 16.171], [-2.669, 7.934, 15.972], [1.843, 6.542, 16.265], [-0.236, 3.523, 16.204], [-0.631, 1.28, 16.856], [1.769, 4.331, 16.742], [-3.153, 10.728, 17.007], [-5.414, 7.844, 16.996], [-2.844, 3.169, 17.218], [-0.659, 6.162, 17.14], [-0.957, 8.981, 17.061], [-3.324, 5.938, 17.03], [-7.204, 6.695, 18.888], [-4.899, 9.752, 18.9], [2.251, 6.377, 18.956], [-0.006, 3.334, 18.958], [-5.078, 4.905, 18.953], [-2.757, 7.962, 18.955], [-0.087, 8.273, 19.338], [-2.386, 5.173, 19.304], [-2.544, 2.912, 19.912], [-0.309, 6.02, 19.867], [-3.248, 10.873, 20.015], [-5.516, 7.786, 19.98], [-0.74, 1.444, 20.817], [1.565, 4.529, 20.812], [-1.489, 9.418, 20.936], [-3.769, 6.36, 20.903], [-3.962, 4.098, 21.406], [-1.697, 7.172, 21.478], [0.995, 7.415, 21.821], [-1.268, 4.404, 21.806], [-6.232, 5.922, 22.002], [-3.963, 9.0, 22.049], [3.248, 5.626, 21.952], [0.957, 2.546, 21.875]]}, "structure_relaxed_in_r2scan": {"lattice_angstrom": [[4.557, 6.128, 0.0], [-7.596, 6.128, 0.0], [0.431, 2.818, 39.61]], "species": ["Sc", "Si", "Sc", "Si", "Sc", "Sc", "Ni", "Ni", "Ni", "Si", "Si", "Ni", "Ni", "Si", "Ni", "Si", "Ni", "Ni", "Si", "Sc", "Sc", "Sc", "Sc", "Sc", "O", "O", "O", "O", "O", "O", "O", "O", "O", "Ga", "O", "Ga", "Ga", "Ga", "O", "O", "Ga", "Ga", "Ga", "Ga", "O", "O", "O", "O", "O", "O", "O", "O", "Ga", "Ga", "Ga", "Ga", "O", "O", "O", "O", "Ga", "Ga", "Ga", "Ga", "O", "O", "O", "O", "O", "O", "O", "O", "Ga", "Ga", "Ga", "Ga", "O", "O", "O", "O", "Ga", "Ga", "Ga", "Ga", "O", "O", "O", "O", "O", "O", "O", "O", "Ga", "Ga", "Ga", "Ga", "O", "O", "O", "O", "Ga", "Ga", "Ga", "Ga", "O", "O", "O", "O", "O", "O", "O", "O", "Ga", "Ga", "Ga", "Ga", "O", "O", "O", "O", "Ga", "Ga", "Ga", "Ga", "O", "O", "O", "O", "O", "O", "O", "O", "Ga", "Ga", "Ga", "Ga", "O", "O", "O", "O", "Ga", "Ga", "Ga", "Ga", "O", "O", "O", "O", "O", "O", "O", "O", "Ga", "Ga", "Ga", "Ga", "O", "O", "O", "O", "Ga", "Ga", "Ga", "Ga", "O", "O", "O", "O", "O", "O", "O", "O", "Ga", "Ga", "Ga", "Ga", "O", "Ga", "O", "O", "O", "Ga", "Ga", "Ga", "O", "O", "O", "O", "O", "O", "O", "Sc", "Sc", "Sc", "Sc", "Sc", "O", "Sc", "Si", "Sc", "Si", "Sc", "Sc", "Ni", "Si", "Ni", "Si", "Ni", "Ni", "Ni", "Ni", "Si", "Si", "Ni", "Ni", "Sc", "Sc", "Sc", "Sc", "Si", "Si", "Si", "Si", "Sc", "Sc", "Sc", "Sc", "Ni", "Ni", "Si", "Si", "Ni", "Ni", "Ni", "Ni", "Si", "Si", "Ni", "Ni", "Sc", "Sc", "Sc", "Sc", "Si", "Si"], "cartesian_positions_angstrom": [[0.874, 1.818, -16.048], [1.049, 6.665, -15.994], [3.21, 4.97, -15.986], [-1.198, 3.566, -15.997], [-3.959, 3.315, -15.982], [-1.66, 6.391, -15.902], [-3.947, 8.242, -15.522], [-6.245, 5.187, -15.478], [0.402, 4.746, -14.837], [-1.83, 8.976, -14.879], [-4.108, 5.912, -14.742], [-1.955, 1.726, -14.701], [-2.377, 4.365, -14.273], [2.164, 3.328, -14.188], [-0.057, 7.334, -14.108], [-0.165, 0.316, -14.014], [-5.672, 7.24, -13.854], [-3.402, 10.288, -13.798], [0.98, 8.946, -13.17], [-0.183, 2.912, -12.948], [2.11, 5.734, -12.583], [-5.846, 4.989, -12.477], [-3.451, 7.895, -12.648], [-1.172, 5.817, -12.152], [-4.302, 3.694, -11.868], [-2.742, 9.713, -11.871], [1.292, 4.018, -11.821], [-1.456, 3.895, -11.696], [-2.806, 6.518, -10.959], [3.009, 6.137, -10.751], [-5.97, 5.984, -10.705], [0.023, 6.294, -10.635], [-4.499, 8.413, -10.116], [1.569, 3.33, -10.166], [0.088, 2.218, -10.003], [0.137, 9.381, -10.086], [-2.945, 9.443, -10.073], [-1.432, 3.265, -9.992], [1.625, 8.394, -9.77], [-1.412, 8.52, -9.696], [0.039, 0.324, -9.698], [-4.483, 6.516, -9.622], [1.577, 6.498, -9.507], [-1.446, 6.631, -9.42], [-4.395, 4.679, -8.876], [-1.477, 4.679, -8.791], [1.536, 4.613, -8.808], [-3.02, 10.784, -8.816], [-3.0, 6.761, -8.167], [-6.007, 6.709, -8.161], [3.063, 6.692, -8.116], [0.037, 6.717, -8.046], [-3.005, 4.835, -7.42], [3.058, 4.839, -7.417], [-6.051, 4.879, -7.416], [0.022, 4.828, -7.393], [-4.538, 9.037, -7.174], [0.007, 2.896, -7.151], [-3.008, 2.929, -7.071], [-1.492, 9.094, -7.06], [-6.059, 8.036, -6.844], [-1.504, 1.894, -6.81], [-3.012, 8.079, -6.812], [0.023, 8.081, -6.78], [-3.022, 11.334, -6.261], [-4.528, 5.21, -6.271], [1.54, 5.176, -6.258], [-1.507, 5.209, -6.254], [0.003, 7.611, -5.013], [-1.514, 1.481, -5.024], [-3.036, 7.622, -5.037], [-6.071, 7.63, -5.045], [-3.038, 10.878, -4.484], [-4.557, 4.751, -4.484], [1.519, 4.751, -4.484], [-1.519, 4.751, -4.484], [0.0, 3.757, -4.196], [-4.557, 9.885, -4.196], [-3.038, 3.757, -4.196], [-1.519, 9.885, -4.196], [0.0, 1.848, -3.866], [-4.557, 7.976, -3.866], [1.519, 7.976, -3.866], [-1.519, 7.976, -3.866], [-3.038, 12.213, -3.178], [-4.557, 6.085, -3.178], [1.519, 6.085, -3.178], [-1.519, 6.085, -3.178], [0.0, 8.141, -2.462], [-1.519, 2.013, -2.462], [-3.038, 8.141, -2.462], [-6.076, 8.141, -2.462], [0.0, 6.251, -1.775], [3.038, 6.251, -1.775], [-3.038, 6.251, -1.775], [-6.076, 6.251, -1.775], [0.0, 4.341, -1.445], [3.038, 4.341, -1.445], [-3.038, 4.341, -1.445], [-1.519, 10.469, -1.445], [0.0, 9.476, -1.156], [-1.519, 3.348, -1.156], [-3.038, 9.476, -1.156], [1.519, 3.348, -1.156], [0.0, 0.476, -0.616], [-4.557, 6.604, -0.616], [1.519, 6.604, -0.616], [-1.519, 6.604, -0.616], [0.0, 9.008, 0.616], [-1.519, 2.88, 0.616], [-3.038, 9.008, 0.616], [1.519, 2.88, 0.616], [0.0, 0.008, 1.156], [-4.557, 6.136, 1.156], [1.519, 6.136, 1.156], [-1.519, 6.136, 1.156], [0.0, 5.143, 1.445], [3.038, 5.143, 1.445], [-3.038, 5.143, 1.445], [-6.076, 5.143, 1.445], [0.0, 3.233, 1.775], [-4.557, 9.361, 1.775], [-3.038, 3.233, 1.775], [-1.519, 9.361, 1.775], [0.0, 1.343, 2.462], [-4.557, 7.471, 2.462], [1.519, 7.471, 2.462], [-1.519, 7.471, 2.462], [0.0, 9.527, 3.178], [-1.519, 3.399, 3.178], [-3.038, 9.527, 3.178], [1.519, 3.399, 3.178], [0.0, 7.636, 3.866], [-1.519, 1.509, 3.866], [-3.038, 7.636, 3.866], [-6.076, 7.636, 3.866], [0.0, 5.727, 4.196], [3.038, 5.727, 4.196], [-3.038, 5.727, 4.196], [-6.076, 5.727, 4.196], [-4.557, 4.734, 4.484], [-1.519, 4.734, 4.484], [-3.038, 10.861, 4.484], [1.519, 4.734, 4.484], [0.003, 1.865, 5.033], [-4.562, 7.989, 5.031], [1.518, 7.993, 5.034], [-1.516, 7.984, 5.053], [-4.539, 4.322, 6.302], [-1.506, 4.285, 6.26], [-3.035, 10.395, 6.27], [1.498, 4.31, 6.28], [-4.575, 7.504, 6.783], [1.524, 7.543, 6.803], [-0.004, 1.454, 6.812], [-1.506, 7.53, 6.83], [3.047, 6.567, 7.141], [-3.041, 6.575, 7.186], [-6.1, 6.564, 7.183], [0.015, 6.568, 7.204], [3.014, 4.663, 7.374], [-1.509, 10.786, 7.411], [-2.982, 4.657, 7.433], [-0.016, 4.633, 7.46], [-3.026, 2.756, 8.124], [-4.622, 8.866, 8.09], [0.029, 2.747, 8.15], [-1.502, 8.873, 8.215], [-3.028, 10.884, 8.79], [-1.5, 4.806, 8.811], [1.555, 4.822, 8.904], [-4.637, 4.831, 8.945], [-3.159, 8.995, 9.317], [0.092, 9.061, 9.424], [1.515, 2.935, 9.563], [-1.508, 2.969, 9.635], [3.061, 7.144, 9.956], [-7.563, 6.086, 10.031], [-2.994, 7.233, 9.986], [-6.052, 7.163, 10.123], [0.005, 7.246, 10.1], [1.504, 6.153, 10.205], [-4.503, 6.115, 10.303], [-1.468, 5.981, 10.41], [-3.157, 3.313, 10.748], [0.055, 3.183, 10.752], [-4.425, 9.346, 10.762], [-1.349, 9.085, 11.787], [-2.99, 11.77, 11.836], [1.369, 5.835, 12.065], [-4.142, 6.013, 12.136], [-2.984, 7.954, 12.113], [0.114, 1.774, 12.255], [0.386, 8.037, 12.318], [-2.456, 4.481, 12.473], [2.92, 4.518, 12.38], [-1.782, 2.364, 12.608], [-1.808, 10.535, 13.296], [-1.541, 6.77, 14.198], [0.67, 5.207, 14.176], [-3.994, 3.747, 14.612], [-4.292, 6.473, 14.313], [-1.752, 2.057, 14.532], [1.266, 2.579, 14.426], [-4.075, 9.232, 14.6], [3.323, 5.398, 14.922], [-6.898, 6.533, 15.063], [-2.029, 4.781, 15.231], [0.206, 7.767, 15.243], [-5.242, 4.969, 16.148], [-2.69, 7.864, 15.988], [1.892, 6.501, 16.304], [-0.188, 3.436, 16.134], [-0.627, 1.268, 16.922], [1.668, 4.364, 16.919], [-3.198, 10.706, 17.029], [-5.442, 7.841, 17.013], [-2.855, 3.112, 17.171], [-0.664, 6.146, 17.117], [-0.967, 8.945, 17.04], [-3.338, 5.875, 17.042], [-7.229, 6.671, 18.942], [-4.939, 9.736, 18.974], [2.228, 6.358, 19.019], [-0.03, 3.304, 18.976], [-5.074, 4.853, 18.94], [-2.764, 7.94, 18.934], [-0.107, 8.245, 19.266], [-2.396, 5.154, 19.236], [-2.607, 2.931, 19.893], [-0.364, 6.024, 19.881], [-3.193, 10.793, 19.977], [-5.472, 7.702, 19.93], [-0.848, 1.519, 20.844], [1.431, 4.61, 20.848], [-1.47, 9.376, 20.923], [-3.761, 6.326, 20.883], [-3.97, 4.093, 21.458], [-1.718, 7.153, 21.512], [0.966, 7.447, 21.827], [-1.307, 4.387, 21.817], [-6.263, 5.931, 21.911], [-3.992, 8.991, 21.963], [3.225, 5.622, 21.866], [0.94, 2.545, 21.822]]}}], "notes_on_the_results": {"notes": ["in cells 1, 2, 3 and 4 one or more of the contact's atoms have at least four O neighbours, as in their oxide, which the mixed layer's thickness can miss; the barrier is that of this reacted interface", "in cells 1, 3 and 4 the two interfaces together hold much more O than the semiconductor's formula gives, as the search could add and remove atoms; a real contact with less O to draw on could have another barrier", "at electron barriers under 0.31 eV the Fermi level is inside r²SCAN's own conduction band, whose electrons may hold the barrier up", "in 2 of its 4 cells the two crystals have mixed, so the interface isn't abrupt: the barrier there is that of the mixed layer found, and not of the contact's own crystal and face, and the interface energy includes the heat of that reaction, as far as this thin cell and short search let it go", "the search could add or remove atoms at the chemical potentials given, as if from a reservoir, and the interface energy includes what that gained; had the two crystals been their only source, with pure elements left over, the same cells would give 1.09 J/m², or less if those elements reacted in turn", "the valence edge is the highest level on the k-mesh, without spin–orbit coupling, so the gap and the hole barrier may be a little over this method's converged values"]}, "run_times": ["structure search with the learned potential PET-MAD, 6 runs (174 to 248 atoms): 870 to 1,339 s each on 16 vCPUs (AMD EPYC, Intel Xeon).", "r²SCAN relaxation, 4 runs (243 to 248 atoms): 425 to 861 s each on 16 vCPUs (AMD EPYC, Intel Xeon).", "r²SCAN single point (248 atoms): 1,019 s on 60 vCPUs (AMD EPYC).", "r²SCAN single point (245 atoms): 189 s on 16 vCPUs (AMD EPYC).", "r²SCAN single point, 2 runs (243 to 245 atoms): 196 to 290 s each on 60 vCPUs (AMD EPYC)."]}